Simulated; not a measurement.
{"material": "Si in Al at 650 K", "family": "solutes at the grain boundaries of a chip's metals", "design": {"metal": "Al", "solute": "Si", "kelvin": 650}, "subject": "A solute's segregation to high-angle grain boundaries of a metal", "method": "The DFT code: r²SCAN with PAW at 420 eV and Gaussian smearing of 0.2 eV, extrapolated to none, with spin where the host is Ni, and a starting spin on solutes that may keep one. One solute lies in a cube of 108 atoms, or at one of three high-angle boundaries in a periodic bicrystal of 88 to 100. The learned potential PET-OMat (or PET-MAD, for O and F in Ni) picks up to four sites at each, and DFT relaxes them. The boundaries' widths, the harmonic vibrations and the thermal expansion come from such a potential. White and Coghlan's isotherm combines the sites. Each energy is corrected, from DFT's stress, for the strain that the cell would release if the grain could swell or the boundary widen. The boundary's stiffness is the potential's.", "check_against_measurements": {"summary": "Fourteen pairs, eleven in Cu or Ni and one each in Al, Pt and Nb, were compared with tracer diffusion, Auger spectra, microanalysis and boundary energies (among them Divinski and co-workers' on Ag, Bi, Ge and Ni in Cu), whose methods can differ by 0.3 eV, and by 0.9 for Fe in Cu. The change between two solutes, which was tested only in Cu and Ni, was 0.28 eV off, against 0.46 for predicting no change (in Cu alone, 0.27 against 0.34), with 17 of 18 large changes in the right direction, and our values were on average 0.2 eV too strong, and up to 0.5, or 0.7 for Co in Nb, a metal that isn't offered because one of our boundaries in it is unsound. The measured values were about 0.6 of ours, so the error grows with the strength, and none stronger than −1.1 eV was checked outside Fe. In Fe, which isn't offered, ten pairs did worse than predicting no change (0.55 against 0.35). Six more pairs, whose measurements are probably only bounds, came out 0.2 to 0.7 eV stronger than those, and nothing checks a solute in Ag, the deepest site or the added volume. The clean boundaries' energies, which the reports print, failed a check against hot metals (0.92 J/m² in Cu, against 0.63).", "properties": {"free energy of segregation to the boundaries": {"bar": "missed, with an error in a change of 0.28 eV on the fourteen pairs that we picked after seeing the measurements and before calculating, which is just at the bar and beats the 0.46 of predicting no change, and of 0.47 eV, with 12 of 18 large changes in the right direction, under the rules as first written, where predicting no change gives 0.39", "least_change_taken_as_resolved": "0.55 eV"}}, "failed": {"a clean boundary's energy": "an error in a change of 0.60 in the logarithm, against a bar of 0.30 and 0.50 for predicting no change"}}, "limits": "Three ordered boundaries stand for a polycrystal's. The sites fill independently, so solutes neither attract nor repel one another, beyond their own images 7 to 10 Å away. Whether the solute would dissolve or precipitate isn't tested. A site is set aside if the boundary rebuilds around it and stays so without the solute. In the small cell one grain can slide about 1 Å towards a solute. Such sites are kept, and their number is rough. A solute with no preference comes out near −0.05 eV, since the sites that are counted can make several monolayers. A solute with spin starts from one state in each cell, and no lower one is sought. In test cells of non-magnetic metals, of which only Cu's had a grain boundary, other starts lowered none by more than 0.13 eV, except Co in Au (0.7 eV).", "values": [{"property": "volume that one dissolved atom adds", "value": -2.279, "unit": "Å³"}, {"property": "free energy of segregation to the boundaries", "value": -0.309, "unit": "eV"}, {"property": "segregation energy at the deepest site that was calculated", "value": -0.355, "unit": "eV"}], "free_energy_of_segregation_eV_by_kelvin": {"400": -0.304, "500": -0.305, "600": -0.307, "700": -0.311, "800": -0.315, "900": -0.319}, "report": "Al is fcc here, with a = 3.993 Å and a bulk modulus of 92 GPa.\nIn the grain, Si (in place of one Al, 12 neighbours at 2.80 Å and the next at 3.98) changes the volume by -2.28 Å³, or -14% of one Al atom's. The learned potential PET-OMat relaxed that cell, and r²SCAN's forces on it were too small to ask for a further step.\nThe energy to move one Si from the grain to each site, without vibrations, so that a negative one attracts it. The learned potential PET-OMat picked and first relaxed these sites, and r²SCAN in the DFT code relaxed them further wherever its forces asked for that. A site's number names a place in that clean boundary, and is the same for every solute in this metal. Its count can take in other sites that are nearly alike.\n  Σ5(210) tilt, clean 0.66 J/m² at 0 K:\n    -0.35 eV, counted as 5.6 sites/nm² (interstitial, 9 neighbours at 2.46–2.83 Å and the next at 3.35)\n    -0.34 eV, counted as 11.2 sites/nm² (in place of one Al, 0.1 Å from site 1, with like sites only 2.54 Å apart, 10 neighbours at 2.49–3.09 Å and the next at 3.80)\n    -0.13 eV, counted as 11.2 sites/nm² (in place of one Al, 0.1 Å from site 3, 11 neighbours at 2.71–2.96 Å and the next at 3.99)\n  Σ9(221) tilt, clean 0.61 J/m² at 0 K:\n    -0.25 eV, counted as 8.4 sites/nm² (in place of one Al, 0.1 Å from site 2, with like sites only 2.82 Å apart, 10 neighbours at 2.61–3.03 Å and the next at 3.87)\n    -0.23 eV, counted as 8.4 sites/nm² (in place of one Al, 0.1 Å from site 1, with like sites only 2.82 Å apart, 10 neighbours at 2.57–2.91 Å and the next at 3.88)\n    -0.01 eV, counted as 8.4 sites/nm² (in place of one Al, 0.1 Å from site 9, with like sites only 2.82 Å apart, 12 neighbours at 2.72–2.97 Å and the next at 3.93)\n    +0.09 eV, counted as 4.2 sites/nm² (interstitial, with the grains slid, 8 neighbours at 2.47–2.84 Å and the next at 3.62)\n  Σ5(100) twist, clean 0.49 J/m² at 0 K:\n    -0.27 eV, counted as 20.1 sites/nm² (in place of one Al, 0.1 Å from site 1, with like sites only 2.62 Å apart, 10 neighbours at 2.57–3.01 Å and the next at 3.74)\n    -0.04 eV, counted as 2.5 sites/nm² (in place of one Al, 0.0 Å from site 5, 12 neighbours at 2.80–2.81 Å and the next at 3.97)\n    +0.01 eV, counted as 20.1 sites/nm² (in place of one Al, 0.0 Å from site 3, with like sites only 2.79 Å apart, 12 neighbours at 2.72–2.98 Å and the next at 3.94)\nTo the three boundaries together, at 650 K and a quarter of a monolayer, the free energy of segregation is -0.31 eV. It would be -0.31 without the vibrations and thermal expansion, which are the learned potential's, on the structures that it relaxed.", "cells": [{"cell": "clean grain", "dft_version": "0.2.0", "k_mesh": [8, 8, 8], "energy_eV": -58364.29508489518, "stress_GPa": [[-0.036, 0.0, -0.0], [0.0, -0.036, 0.0], [-0.0, 0.0, -0.036]], "total_site_moment_bohr_magnetons": 0.0, "start_made_by": "the ideal lattice", "start_angstrom": {"symbols": ["Al", "Al", "Al", "Al", "Al", "Al", "Al", "Al", "Al", "Al", "Al", "Al", "Al", "Al", "Al", "Al", "Al", "Al", "Al", "Al", "Al", "Al", "Al", "Al", "Al", "Al", "Al", "Al", "Al", "Al", "Al", "Al", "Al", "Al", "Al", "Al", "Al", "Al", "Al", "Al", "Al", "Al", "Al", "Al", "Al", "Al", "Al", "Al", "Al", "Al", "Al", "Al", "Al", "Al", "Al", "Al", "Al", "Al", "Al", "Al", "Al", "Al", "Al", "Al", "Al", "Al", "Al", "Al", "Al", "Al", "Al", "Al", "Al", "Al", "Al", "Al", "Al", "Al", "Al", "Al", "Al", "Al", "Al", "Al", "Al", "Al", "Al", "Al", "Al", "Al", "Al", "Al", "Al", "Al", "Al", "Al", "Al", "Al", "Al", "Al", "Al", "Al", "Al", "Al", "Al", "Al", "Al", "Al"], "cell": [[11.9796, 0.0, 0.0], [0.0, 11.9796, 0.0], [0.0, 0.0, 11.9796]], "positions": [[0.0, 0.0, 0.0], [0.0, 1.9966, 1.9966], [1.9966, 0.0, 1.9966], [1.9966, 1.9966, 0.0], [0.0, 0.0, 3.9932], [0.0, 1.9966, 5.9898], [1.9966, 0.0, 5.9898], [1.9966, 1.9966, 3.9932], [0.0, 0.0, 7.9864], [0.0, 1.9966, 9.983], [1.9966, 0.0, 9.983], [1.9966, 1.9966, 7.9864], [0.0, 3.9932, 0.0], [0.0, 5.9898, 1.9966], [1.9966, 3.9932, 1.9966], [1.9966, 5.9898, 0.0], [0.0, 3.9932, 3.9932], [0.0, 5.9898, 5.9898], [1.9966, 3.9932, 5.9898], [1.9966, 5.9898, 3.9932], [0.0, 3.9932, 7.9864], [0.0, 5.9898, 9.983], [1.9966, 3.9932, 9.983], [1.9966, 5.9898, 7.9864], [0.0, 7.9864, 0.0], [0.0, 9.983, 1.9966], [1.9966, 7.9864, 1.9966], [1.9966, 9.983, 0.0], [0.0, 7.9864, 3.9932], [0.0, 9.983, 5.9898], [1.9966, 7.9864, 5.9898], [1.9966, 9.983, 3.9932], [0.0, 7.9864, 7.9864], [0.0, 9.983, 9.983], [1.9966, 7.9864, 9.983], [1.9966, 9.983, 7.9864], [3.9932, 0.0, 0.0], [3.9932, 1.9966, 1.9966], [5.9898, 0.0, 1.9966], [5.9898, 1.9966, 0.0], [3.9932, 0.0, 3.9932], [3.9932, 1.9966, 5.9898], [5.9898, 0.0, 5.9898], [5.9898, 1.9966, 3.9932], [3.9932, 0.0, 7.9864], [3.9932, 1.9966, 9.983], [5.9898, 0.0, 9.983], [5.9898, 1.9966, 7.9864], [3.9932, 3.9932, 0.0], [3.9932, 5.9898, 1.9966], [5.9898, 3.9932, 1.9966], [5.9898, 5.9898, 0.0], [3.9932, 3.9932, 3.9932], [3.9932, 5.9898, 5.9898], [5.9898, 3.9932, 5.9898], [5.9898, 5.9898, 3.9932], [3.9932, 3.9932, 7.9864], [3.9932, 5.9898, 9.983], [5.9898, 3.9932, 9.983], [5.9898, 5.9898, 7.9864], [3.9932, 7.9864, 0.0], [3.9932, 9.983, 1.9966], [5.9898, 7.9864, 1.9966], [5.9898, 9.983, 0.0], [3.9932, 7.9864, 3.9932], [3.9932, 9.983, 5.9898], [5.9898, 7.9864, 5.9898], [5.9898, 9.983, 3.9932], [3.9932, 7.9864, 7.9864], [3.9932, 9.983, 9.983], [5.9898, 7.9864, 9.983], [5.9898, 9.983, 7.9864], [7.9864, 0.0, 0.0], [7.9864, 1.9966, 1.9966], [9.983, 0.0, 1.9966], [9.983, 1.9966, 0.0], [7.9864, 0.0, 3.9932], [7.9864, 1.9966, 5.9898], [9.983, 0.0, 5.9898], [9.983, 1.9966, 3.9932], [7.9864, 0.0, 7.9864], [7.9864, 1.9966, 9.983], [9.983, 0.0, 9.983], [9.983, 1.9966, 7.9864], [7.9864, 3.9932, 0.0], [7.9864, 5.9898, 1.9966], [9.983, 3.9932, 1.9966], [9.983, 5.9898, 0.0], [7.9864, 3.9932, 3.9932], [7.9864, 5.9898, 5.9898], [9.983, 3.9932, 5.9898], [9.983, 5.9898, 3.9932], [7.9864, 3.9932, 7.9864], [7.9864, 5.9898, 9.983], [9.983, 3.9932, 9.983], [9.983, 5.9898, 7.9864], [7.9864, 7.9864, 0.0], [7.9864, 9.983, 1.9966], [9.983, 7.9864, 1.9966], [9.983, 9.983, 0.0], [7.9864, 7.9864, 3.9932], [7.9864, 9.983, 5.9898], [9.983, 7.9864, 5.9898], [9.983, 9.983, 3.9932], [7.9864, 7.9864, 7.9864], [7.9864, 9.983, 9.983], [9.983, 7.9864, 9.983], [9.983, 9.983, 7.9864]]}, "relaxed_by_dft_angstrom": {"symbols": ["Al", "Al", "Al", "Al", "Al", "Al", "Al", "Al", "Al", "Al", "Al", "Al", "Al", "Al", "Al", "Al", "Al", "Al", "Al", "Al", "Al", "Al", "Al", "Al", "Al", "Al", "Al", "Al", "Al", "Al", "Al", "Al", "Al", "Al", "Al", "Al", "Al", "Al", "Al", "Al", "Al", "Al", "Al", "Al", "Al", "Al", "Al", "Al", "Al", "Al", "Al", "Al", "Al", "Al", "Al", "Al", "Al", "Al", "Al", "Al", "Al", "Al", "Al", "Al", "Al", "Al", "Al", "Al", "Al", "Al", "Al", "Al", "Al", "Al", "Al", "Al", "Al", "Al", "Al", "Al", "Al", "Al", "Al", "Al", "Al", "Al", "Al", "Al", "Al", "Al", "Al", "Al", "Al", "Al", "Al", "Al", "Al", "Al", "Al", "Al", "Al", "Al", "Al", "Al", "Al", "Al", "Al", "Al"], "cell": [[11.9796, 0.0, 0.0], [0.0, 11.9796, 0.0], [0.0, 0.0, 11.9796]], "positions": [[0.0, 0.0, -0.0], [0.0, 1.9966, 1.9966], [1.9966, 0.0, 1.9966], [1.9966, 1.9966, -0.0], [0.0, 0.0, 3.9932], [0.0, 1.9966, 5.9898], [1.9966, 0.0, 5.9898], [1.9966, 1.9966, 3.9932], [0.0, 0.0, 7.9864], [0.0, 1.9966, 9.983], [1.9966, 0.0, 9.983], [1.9966, 1.9966, 7.9864], [0.0, 3.9932, -0.0], [0.0, 5.9898, 1.9966], [1.9966, 3.9932, 1.9966], [1.9966, 5.9898, -0.0], [0.0, 3.9932, 3.9932], [0.0, 5.9898, 5.9898], [1.9966, 3.9932, 5.9898], [1.9966, 5.9898, 3.9932], [0.0, 3.9932, 7.9864], [0.0, 5.9898, 9.983], [1.9966, 3.9932, 9.983], [1.9966, 5.9898, 7.9864], [0.0, 7.9864, -0.0], [0.0, 9.983, 1.9966], [1.9966, 7.9864, 1.9966], [1.9966, 9.983, -0.0], [0.0, 7.9864, 3.9932], [0.0, 9.983, 5.9898], [1.9966, 7.9864, 5.9898], [1.9966, 9.983, 3.9932], [0.0, 7.9864, 7.9864], [0.0, 9.983, 9.983], [1.9966, 7.9864, 9.983], [1.9966, 9.983, 7.9864], [3.9932, 0.0, -0.0], [3.9932, 1.9966, 1.9966], [5.9898, 0.0, 1.9966], [5.9898, 1.9966, -0.0], [3.9932, 0.0, 3.9932], [3.9932, 1.9966, 5.9898], [5.9898, 0.0, 5.9898], [5.9898, 1.9966, 3.9932], [3.9932, 0.0, 7.9864], [3.9932, 1.9966, 9.983], [5.9898, 0.0, 9.983], [5.9898, 1.9966, 7.9864], [3.9932, 3.9932, -0.0], [3.9932, 5.9898, 1.9966], [5.9898, 3.9932, 1.9966], [5.9898, 5.9898, -0.0], [3.9932, 3.9932, 3.9932], [3.9932, 5.9898, 5.9898], [5.9898, 3.9932, 5.9898], [5.9898, 5.9898, 3.9932], [3.9932, 3.9932, 7.9864], [3.9932, 5.9898, 9.983], [5.9898, 3.9932, 9.983], [5.9898, 5.9898, 7.9864], [3.9932, 7.9864, -0.0], [3.9932, 9.983, 1.9966], [5.9898, 7.9864, 1.9966], [5.9898, 9.983, -0.0], [3.9932, 7.9864, 3.9932], [3.9932, 9.983, 5.9898], [5.9898, 7.9864, 5.9898], [5.9898, 9.983, 3.9932], [3.9932, 7.9864, 7.9864], [3.9932, 9.983, 9.983], [5.9898, 7.9864, 9.983], [5.9898, 9.983, 7.9864], [7.9864, 0.0, -0.0], [7.9864, 1.9966, 1.9966], [9.983, 0.0, 1.9966], [9.983, 1.9966, -0.0], [7.9864, 0.0, 3.9932], [7.9864, 1.9966, 5.9898], [9.983, 0.0, 5.9898], [9.983, 1.9966, 3.9932], [7.9864, 0.0, 7.9864], [7.9864, 1.9966, 9.983], [9.983, 0.0, 9.983], [9.983, 1.9966, 7.9864], [7.9864, 3.9932, -0.0], [7.9864, 5.9898, 1.9966], [9.983, 3.9932, 1.9966], [9.983, 5.9898, -0.0], [7.9864, 3.9932, 3.9932], [7.9864, 5.9898, 5.9898], [9.983, 3.9932, 5.9898], [9.983, 5.9898, 3.9932], [7.9864, 3.9932, 7.9864], [7.9864, 5.9898, 9.983], [9.983, 3.9932, 9.983], [9.983, 5.9898, 7.9864], [7.9864, 7.9864, -0.0], [7.9864, 9.983, 1.9966], [9.983, 7.9864, 1.9966], [9.983, 9.983, -0.0], [7.9864, 7.9864, 3.9932], [7.9864, 9.983, 5.9898], [9.983, 7.9864, 5.9898], [9.983, 9.983, 3.9932], [7.9864, 7.9864, 7.9864], [7.9864, 9.983, 9.983], [9.983, 7.9864, 9.983], [9.983, 9.983, 7.9864]]}}, {"cell": "grain with one Si", "site": "in place of one Al, 12 neighbours at 2.80 Å and the next at 3.98", "energy_from_the_grain_eV": 0.0, "k_mesh": [8, 8, 8], "energy_eV": -58462.35361196168, "stress_GPa": [[0.0857, 0.0, -0.0], [0.0, 0.0857, -0.0], [-0.0, -0.0, 0.0857]], "total_site_moment_bohr_magnetons": 0.0, "start_made_by": "relaxation in the learned potential PET-OMat", "start_angstrom": {"symbols": ["Si", "Al", "Al", "Al", "Al", "Al", "Al", "Al", "Al", "Al", "Al", "Al", "Al", "Al", "Al", "Al", "Al", "Al", "Al", "Al", "Al", "Al", "Al", "Al", "Al", "Al", "Al", "Al", "Al", "Al", "Al", "Al", "Al", "Al", "Al", "Al", "Al", "Al", "Al", "Al", "Al", "Al", "Al", "Al", "Al", "Al", "Al", "Al", "Al", "Al", "Al", "Al", "Al", "Al", "Al", "Al", "Al", "Al", "Al", "Al", "Al", "Al", "Al", "Al", "Al", "Al", "Al", "Al", "Al", "Al", "Al", "Al", "Al", "Al", "Al", "Al", "Al", "Al", "Al", "Al", "Al", "Al", "Al", "Al", "Al", "Al", "Al", "Al", "Al", "Al", "Al", "Al", "Al", "Al", "Al", "Al", "Al", "Al", "Al", "Al", "Al", "Al", "Al", "Al", "Al", "Al", "Al", "Al"], "cell": [[11.9796, 0.0, 0.0], [0.0, 11.9796, 0.0], [0.0, 0.0, 11.9796]], "positions": [[0.001141, 0.002503, 0.005775], [0.001141, 1.984677, 1.987949], [1.983315, 0.002503, 1.987949], [1.983315, 1.984677, 0.005775], [0.001141, 0.002503, 3.985581], [0.001141, 1.995421, 5.995575], [1.994059, 0.002503, 5.995575], [1.996532, 1.997894, 3.99633], [0.001141, 0.002503, 8.005569], [0.001141, 1.984677, 10.003201], [1.983315, 0.002503, 10.003201], [1.996532, 1.997894, 7.99482], [0.001141, 3.982309, 0.005775], [0.001141, 5.992303, 1.998693], [1.996532, 3.993058, 2.001165], [1.994059, 5.992303, 0.005775], [0.001141, 3.994008, 3.99728], [0.001141, 5.992303, 5.995575], [1.997668, 3.994998, 5.995575], [1.997668, 5.992303, 3.99827], [0.001141, 3.994008, 7.99387], [0.001141, 5.992303, 9.992457], [1.996532, 3.993058, 9.989985], [1.997668, 5.992303, 7.99288], [0.001141, 8.002297, 0.005775], [0.001141, 9.999929, 1.987949], [1.996532, 7.991548, 2.001165], [1.983315, 9.999929, 0.005775], [0.001141, 7.990598, 3.99728], [0.001141, 9.989185, 5.995575], [1.997668, 7.989608, 5.995575], [1.996532, 9.986713, 3.99633], [0.001141, 7.990598, 7.99387], [0.001141, 9.999929, 10.003201], [1.996532, 7.991548, 9.989985], [1.996532, 9.986713, 7.99482], [3.980948, 0.002503, 0.005775], [3.991697, 1.997894, 2.001165], [5.990941, 0.002503, 1.998693], [5.990941, 1.995421, 0.005775], [3.992646, 0.002503, 3.99728], [3.993636, 1.99903, 5.995575], [5.990941, 0.002503, 5.995575], [5.990941, 1.99903, 3.99827], [3.992646, 0.002503, 7.99387], [3.991697, 1.997894, 9.989985], [5.990941, 0.002503, 9.992457], [5.990941, 1.99903, 7.99288], [3.992646, 3.994008, 0.005775], [3.993636, 5.992303, 2.002302], [5.990941, 3.994998, 2.002302], [5.990941, 5.992303, 0.005775], [3.994675, 3.996037, 3.999309], [3.994191, 5.992303, 5.995575], [5.990941, 3.995553, 5.995575], [5.990941, 5.992303, 3.998824], [3.994675, 3.996037, 7.991841], [3.993636, 5.992303, 9.988848], [5.990941, 3.994998, 9.988848], [5.990941, 5.992303, 7.992326], [3.992646, 7.990598, 0.005775], [3.991697, 9.986713, 2.001165], [5.990941, 7.989608, 2.002302], [5.990941, 9.989185, 0.005775], [3.994675, 7.988569, 3.999309], [3.993636, 9.985576, 5.995575], [5.990941, 7.989054, 5.995575], [5.990941, 9.985576, 3.99827], [3.994675, 7.988569, 7.991841], [3.991697, 9.986713, 9.989985], [5.990941, 7.989608, 9.988848], [5.990941, 9.985576, 7.99288], [8.000935, 0.002503, 0.005775], [7.990186, 1.997894, 2.001165], [9.998567, 0.002503, 1.987949], [9.998567, 1.984677, 0.005775], [7.989237, 0.002503, 3.99728], [7.988247, 1.99903, 5.995575], [9.987824, 0.002503, 5.995575], [9.985351, 1.997894, 3.99633], [7.989237, 0.002503, 7.99387], [7.990186, 1.997894, 9.989985], [9.998567, 0.002503, 10.003201], [9.985351, 1.997894, 7.99482], [7.989237, 3.994008, 0.005775], [7.988247, 5.992303, 2.002302], [9.985351, 3.993058, 2.001165], [9.987824, 5.992303, 0.005775], [7.987207, 3.996037, 3.999309], [7.987692, 5.992303, 5.995575], [9.984214, 3.994998, 5.995575], [9.984214, 5.992303, 3.99827], [7.987207, 3.996037, 7.991841], [7.988247, 5.992303, 9.988848], [9.985351, 3.993058, 9.989985], [9.984214, 5.992303, 7.99288], [7.989237, 7.990598, 0.005775], [7.990186, 9.986713, 2.001165], [9.985351, 7.991548, 2.001165], [9.998567, 9.999929, 0.005775], [7.987207, 7.988569, 3.999309], [7.988247, 9.985576, 5.995575], [9.984214, 7.989608, 5.995575], [9.985351, 9.986713, 3.99633], [7.987207, 7.988569, 7.991841], [7.990186, 9.986713, 9.989985], [9.985351, 7.991548, 9.989985], [9.985351, 9.986713, 7.99482]]}, "relaxed_by_dft_angstrom": {"symbols": ["Si", "Al", "Al", "Al", "Al", "Al", "Al", "Al", "Al", "Al", "Al", "Al", "Al", "Al", "Al", "Al", "Al", "Al", "Al", "Al", "Al", "Al", "Al", "Al", "Al", "Al", "Al", "Al", "Al", "Al", "Al", "Al", "Al", "Al", "Al", "Al", "Al", "Al", "Al", "Al", "Al", "Al", "Al", "Al", "Al", "Al", "Al", "Al", "Al", "Al", "Al", "Al", "Al", "Al", "Al", "Al", "Al", "Al", "Al", "Al", "Al", "Al", "Al", "Al", "Al", "Al", "Al", "Al", "Al", "Al", "Al", "Al", "Al", "Al", "Al", "Al", "Al", "Al", "Al", "Al", "Al", "Al", "Al", "Al", "Al", "Al", "Al", "Al", "Al", "Al", "Al", "Al", "Al", "Al", "Al", "Al", "Al", "Al", "Al", "Al", "Al", "Al", "Al", "Al", "Al", "Al", "Al", "Al"], "cell": [[11.9796, 0.0, 0.0], [0.0, 11.9796, 0.0], [0.0, 0.0, 11.9796]], "positions": [[0.001141, 0.002503, 0.005775], [0.001141, 1.984677, 1.987949], [1.983315, 0.002503, 1.987949], [1.983315, 1.984677, 0.005775], [0.001141, 0.002503, 3.985581], [0.001141, 1.995421, 5.995575], [1.994059, 0.002503, 5.995575], [1.996532, 1.997893, 3.99633], [0.001141, 0.002503, 8.005569], [0.001141, 1.984677, 10.003201], [1.983315, 0.002503, 10.003201], [1.996532, 1.997893, 7.99482], [0.001141, 3.982309, 0.005775], [0.001141, 5.992303, 1.998693], [1.996532, 3.993058, 2.001165], [1.994059, 5.992303, 0.005775], [0.001141, 3.994008, 3.99728], [0.001141, 5.992303, 5.995575], [1.997668, 3.994998, 5.995575], [1.997668, 5.992303, 3.99827], [0.001141, 3.994008, 7.99387], [0.001141, 5.992303, 9.992457], [1.996532, 3.993058, 9.989985], [1.997668, 5.992303, 7.99288], [0.001141, 8.002297, 0.005775], [0.001141, 9.999929, 1.987949], [1.996532, 7.991548, 2.001165], [1.983315, 9.999929, 0.005775], [0.001141, 7.990598, 3.99728], [0.001141, 9.989185, 5.995575], [1.997668, 7.989608, 5.995575], [1.996532, 9.986713, 3.99633], [0.001141, 7.990598, 7.99387], [0.001141, 9.999929, 10.003201], [1.996532, 7.991548, 9.989985], [1.996532, 9.986713, 7.99482], [3.980947, 0.002503, 0.005775], [3.991696, 1.997893, 2.001165], [5.990941, 0.002503, 1.998693], [5.990941, 1.995421, 0.005775], [3.992646, 0.002503, 3.99728], [3.993636, 1.99903, 5.995575], [5.990941, 0.002503, 5.995575], [5.990941, 1.99903, 3.99827], [3.992646, 0.002503, 7.99387], [3.991696, 1.997893, 9.989985], [5.990941, 0.002503, 9.992457], [5.990941, 1.99903, 7.99288], [3.992646, 3.994008, 0.005775], [3.993636, 5.992303, 2.002302], [5.990941, 3.994998, 2.002302], [5.990941, 5.992303, 0.005775], [3.994675, 3.996037, 3.999309], [3.994191, 5.992303, 5.995575], [5.990941, 3.995552, 5.995575], [5.990941, 5.992303, 3.998824], [3.994675, 3.996037, 7.991841], [3.993636, 5.992303, 9.988848], [5.990941, 3.994998, 9.988848], [5.990941, 5.992303, 7.992326], [3.992646, 7.990598, 0.005775], [3.991696, 9.986713, 2.001165], [5.990941, 7.989608, 2.002302], [5.990941, 9.989185, 0.005775], [3.994675, 7.988569, 3.999309], [3.993636, 9.985576, 5.995575], [5.990941, 7.989054, 5.995575], [5.990941, 9.985576, 3.99827], [3.994675, 7.988569, 7.991841], [3.991696, 9.986713, 9.989985], [5.990941, 7.989608, 9.988848], [5.990941, 9.985576, 7.99288], [8.000935, 0.002503, 0.005775], [7.990186, 1.997893, 2.001165], [9.998567, 0.002503, 1.987949], [9.998567, 1.984677, 0.005775], [7.989236, 0.002503, 3.99728], [7.988246, 1.99903, 5.995575], [9.987823, 0.002503, 5.995575], [9.985351, 1.997893, 3.99633], [7.989236, 0.002503, 7.99387], [7.990186, 1.997893, 9.989985], [9.998567, 0.002503, 10.003201], [9.985351, 1.997893, 7.99482], [7.989236, 3.994008, 0.005775], [7.988246, 5.992303, 2.002302], [9.985351, 3.993058, 2.001165], [9.987823, 5.992303, 0.005775], [7.987207, 3.996037, 3.999309], [7.987692, 5.992303, 5.995575], [9.984214, 3.994998, 5.995575], [9.984214, 5.992303, 3.99827], [7.987207, 3.996037, 7.991841], [7.988246, 5.992303, 9.988848], [9.985351, 3.993058, 9.989985], [9.984214, 5.992303, 7.99288], [7.989236, 7.990598, 0.005775], [7.990186, 9.986713, 2.001165], [9.985351, 7.991548, 2.001165], [9.998567, 9.999929, 0.005775], [7.987207, 7.988569, 3.999309], [7.988246, 9.985576, 5.995575], [9.984214, 7.989608, 5.995575], [9.985351, 9.986713, 3.99633], [7.987207, 7.988569, 7.991841], [7.990186, 9.986713, 9.989985], [9.985351, 7.991548, 9.989985], [9.985351, 9.986713, 7.99482]]}}, {"cell": "clean Σ5(210) tilt boundary", "dft_version": "0.2.0", "k_mesh": [6, 6, 3], "energy_eV": -47550.19484533505, "stress_GPa": [[1.1474, -0.0081, -0.0305], [-0.0081, 1.0438, -0.0202], [-0.0305, -0.0202, -0.1638]], "total_site_moment_bohr_magnetons": 0.0, "start_made_by": "relaxation in the learned potential PET-OMat", "start_angstrom": {"symbols": ["Al", "Al", "Al", "Al", "Al", "Al", "Al", "Al", "Al", "Al", "Al", "Al", "Al", "Al", "Al", "Al", "Al", "Al", "Al", "Al", "Al", "Al", "Al", "Al", "Al", "Al", "Al", "Al", "Al", "Al", "Al", "Al", "Al", "Al", "Al", "Al", "Al", "Al", "Al", "Al", "Al", "Al", "Al", "Al", "Al", "Al", "Al", "Al", "Al", "Al", "Al", "Al", "Al", "Al", "Al", "Al", "Al", "Al", "Al", "Al", "Al", "Al", "Al", "Al", "Al", "Al", "Al", "Al", "Al", "Al", "Al", "Al", "Al", "Al", "Al", "Al", "Al", "Al", "Al", "Al", "Al", "Al", "Al", "Al", "Al", "Al", "Al", "Al"], "cell": [[7.9864, 0.0, 0.0], [0.0, 8.929067, 0.0], [1.963323, -0.967316, 20.647925]], "positions": [[3.969121, 7.983656, 16.327994], [3.970422, 5.319845, 17.03033], [1.972177, 7.093885, 17.963649], [1.97211, 4.444408, 18.904418], [3.968736, 6.201106, 19.753597], [9.958331, -0.945847, 20.659217], [2.005004, 1.803582, 0.916911], [4.00163, 3.560279, 1.76609], [4.001562, 0.910802, 2.706859], [2.003317, 2.684842, 3.640178], [2.004619, 0.021032, 4.342514], [1.979569, 6.159783, 15.052795], [3.98274, 8.010216, 13.777139], [1.985715, 0.882248, 13.066823], [1.986866, 7.1207, 12.142896], [3.984285, 0.014464, 11.191094], [7.97837, 6.23461, 10.335254], [1.989455, 7.990224, 9.479414], [3.986874, 0.883988, 8.527612], [3.988024, 7.122439, 7.603685], [1.990999, -0.005528, 6.893369], [3.99417, 1.844905, 5.617713], [5.965721, 3.519122, 16.327994], [5.967022, 0.855312, 17.03033], [3.968777, 2.629352, 17.963649], [3.96871, -0.020125, 18.904418], [5.965336, 1.736572, 19.753597], [3.968531, 3.518686, 20.659217], [4.001604, 6.268115, 0.916911], [5.99823, 8.024813, 1.76609], [5.998162, 5.375336, 2.706859], [3.999917, 7.149376, 3.640178], [4.001219, 4.485565, 4.342514], [3.976169, 1.695249, 15.052795], [5.97934, 3.545683, 13.777139], [3.982315, 5.346782, 13.066823], [3.983466, 2.656167, 12.142896], [5.980885, 4.478997, 11.191094], [1.98857, 1.770077, 10.335254], [3.986055, 3.52569, 9.479414], [5.983474, 5.348521, 8.527612], [5.984624, 2.657906, 7.603685], [3.987599, 4.459005, 6.893369], [5.99077, 6.309438, 5.617713], [7.962321, 7.983656, 16.327994], [7.963622, 5.319845, 17.03033], [5.965377, 7.093885, 17.963649], [5.96531, 4.444408, 18.904418], [7.961936, 6.201106, 19.753597], [5.965131, -0.945847, 20.659217], [5.998204, 1.803582, 0.916911], [7.99483, 3.560279, 1.76609], [7.994762, 0.910802, 2.706859], [5.996517, 2.684842, 3.640178], [5.997819, 0.021032, 4.342514], [5.972769, 6.159783, 15.052795], [7.97594, 8.010216, 13.777139], [5.978915, 0.882248, 13.066823], [5.980066, 7.1207, 12.142896], [7.977485, 0.014464, 11.191094], [3.98517, 6.23461, 10.335254], [5.982655, 7.990224, 9.479414], [7.980074, 0.883988, 8.527612], [7.981224, 7.122439, 7.603685], [5.984199, -0.005528, 6.893369], [7.98737, 1.844905, 5.617713], [1.972521, 3.519122, 16.327994], [1.973822, 0.855312, 17.03033], [7.961977, 2.629352, 17.963649], [7.96191, -0.020125, 18.904418], [1.972136, 1.736572, 19.753597], [7.961731, 3.518686, 20.659217], [7.994804, 6.268115, 0.916911], [2.00503, 8.024813, 1.76609], [2.004962, 5.375336, 2.706859], [7.993117, 7.149376, 3.640178], [7.994419, 4.485565, 4.342514], [7.969369, 1.695249, 15.052795], [1.98614, 3.545683, 13.777139], [7.975515, 5.346782, 13.066823], [7.976666, 2.656167, 12.142896], [1.987685, 4.478997, 11.191094], [5.98177, 1.770077, 10.335254], [7.979255, 3.52569, 9.479414], [1.990274, 5.348521, 8.527612], [1.991424, 2.657906, 7.603685], [7.980799, 4.459005, 6.893369], [1.99757, 6.309438, 5.617713]]}, "relaxed_by_dft_angstrom": {"symbols": ["Al", "Al", "Al", "Al", "Al", "Al", "Al", "Al", "Al", "Al", "Al", "Al", "Al", "Al", "Al", "Al", "Al", "Al", "Al", "Al", "Al", "Al", "Al", "Al", "Al", "Al", "Al", "Al", "Al", "Al", "Al", "Al", "Al", "Al", "Al", "Al", "Al", "Al", "Al", "Al", "Al", "Al", "Al", "Al", "Al", "Al", "Al", "Al", "Al", "Al", "Al", "Al", "Al", "Al", "Al", "Al", "Al", "Al", "Al", "Al", "Al", "Al", "Al", "Al", "Al", "Al", "Al", "Al", "Al", "Al", "Al", "Al", "Al", "Al", "Al", "Al", "Al", "Al", "Al", "Al", "Al", "Al", "Al", "Al", "Al", "Al", "Al", "Al"], "cell": [[7.9864, 0.0, 0.0], [0.0, 8.929067, 0.0], [1.963323, -0.967316, 20.647925]], "positions": [[3.97259, 7.97898, 16.325213], [3.972203, 5.308927, 17.015453], [1.974022, 7.07277, 17.953382], [1.972997, 4.421212, 18.898987], [3.969067, 6.188509, 19.753048], [9.958331, -0.945848, 20.659217], [2.004673, 1.816178, 0.91746], [4.000743, 3.583476, 1.771521], [3.999718, 0.931918, 2.717126], [2.001537, 2.695761, 3.655055], [2.00115, 0.025707, 4.345295], [1.978063, 6.17674, 15.056726], [3.980667, 8.007582, 13.782592], [1.9841, 0.87279, 13.089037], [1.985766, 7.104908, 12.143829], [3.983712, 0.001213, 11.19996], [7.97837, 6.234611, 10.335254], [1.990027, 8.003474, 9.470548], [3.987973, 0.89978, 8.526679], [3.98964, 7.131898, 7.581471], [1.993072, -0.002894, 6.887916], [3.995676, 1.827947, 5.613782], [5.96919, 3.514447, 16.325213], [5.968803, 0.844393, 17.015453], [3.970622, 2.608236, 17.953382], [3.969597, -0.043322, 18.898987], [5.965667, 1.723976, 19.753048], [3.968531, 3.518686, 20.659217], [4.001273, 6.280712, 0.91746], [5.997343, 8.04801, 1.771521], [5.996318, 5.396451, 2.717126], [3.998137, 7.160294, 3.655055], [3.99775, 4.490241, 4.345295], [3.974663, 1.712207, 15.056726], [5.977267, 3.543048, 13.782592], [3.9807, 5.337323, 13.089037], [3.982366, 2.640374, 12.143829], [5.980312, 4.465747, 11.19996], [1.98857, 1.770077, 10.335254], [3.986627, 3.538941, 9.470548], [5.984573, 5.364313, 8.526679], [5.98624, 2.667364, 7.581471], [3.989672, 4.461639, 6.887916], [5.992276, 6.292481, 5.613782], [7.96579, 7.97898, 16.325213], [7.965403, 5.308927, 17.015453], [5.967222, 7.07277, 17.953382], [5.966197, 4.421212, 18.898987], [7.962267, 6.188509, 19.753048], [5.965131, -0.945848, 20.659217], [5.997873, 1.816178, 0.91746], [7.993943, 3.583476, 1.771521], [7.992918, 0.931918, 2.717126], [5.994737, 2.695761, 3.655055], [5.99435, 0.025707, 4.345295], [5.971263, 6.17674, 15.056726], [7.973867, 8.007582, 13.782592], [5.9773, 0.87279, 13.089037], [5.978966, 7.104908, 12.143829], [7.976912, 0.001213, 11.19996], [3.98517, 6.234611, 10.335254], [5.983227, 8.003474, 9.470548], [7.981173, 0.89978, 8.526679], [7.98284, 7.131898, 7.581471], [5.986272, -0.002894, 6.887916], [7.988876, 1.827947, 5.613782], [1.97599, 3.514447, 16.325213], [1.975603, 0.844393, 17.015453], [7.963822, 2.608236, 17.953382], [7.962797, -0.043322, 18.898987], [1.972467, 1.723976, 19.753048], [7.961731, 3.518686, 20.659217], [7.994473, 6.280712, 0.91746], [2.004143, 8.04801, 1.771521], [2.003118, 5.396451, 2.717126], [7.991337, 7.160294, 3.655055], [7.99095, 4.490241, 4.345295], [7.967863, 1.712207, 15.056726], [1.984067, 3.543048, 13.782592], [7.9739, 5.337323, 13.089037], [7.975566, 2.640374, 12.143829], [1.987112, 4.465747, 11.19996], [5.98177, 1.770077, 10.335254], [7.979827, 3.538941, 9.470548], [1.991373, 5.364313, 8.526679], [1.99304, 2.667364, 7.581471], [7.982872, 4.461639, 6.887916], [1.999076, 6.292481, 5.613782]]}}, {"cell": "Σ5(210) tilt boundary with one Si", "site": "interstitial, 9 neighbours at 2.46–2.83 Å and the next at 3.35", "energy_from_the_grain_eV": -0.355, "k_mesh": [6, 6, 3], "energy_eV": -48188.98273120841, "stress_GPa": [[0.5612, 0.0023, -0.0179], [0.0023, 0.5205, -0.0712], [-0.0179, -0.0712, -1.057]], "total_site_moment_bohr_magnetons": 0.0, "start_made_by": "relaxation in the learned potential PET-OMat", "start_angstrom": {"symbols": ["Al", "Al", "Al", "Al", "Al", "Al", "Al", "Al", "Al", "Al", "Al", "Al", "Al", "Al", "Al", "Al", "Al", "Al", "Al", "Al", "Al", "Al", "Al", "Al", "Al", "Al", "Al", "Al", "Al", "Al", "Al", "Al", "Al", "Al", "Al", "Al", "Al", "Al", "Al", "Al", "Al", "Al", "Al", "Al", "Al", "Al", "Al", "Al", "Al", "Al", "Al", "Al", "Al", "Al", "Al", "Al", "Al", "Al", "Al", "Al", "Al", "Al", "Al", "Al", "Al", "Al", "Al", "Al", "Al", "Al", "Al", "Al", "Al", "Al", "Al", "Al", "Al", "Al", "Al", "Al", "Al", "Al", "Al", "Al", "Al", "Al", "Al", "Al", "Si"], "cell": [[7.9864, 0.0, 0.0], [0.0, 8.929067, 0.0], [1.963323, -0.967316, 20.647925]], "positions": [[3.975865, 7.936191, 16.327806], [3.973642, 5.348929, 17.214228], [1.968691, 7.081655, 17.980009], [1.981027, 4.412975, 18.922501], [3.971705, 6.211011, 19.8442], [9.953753, -0.943558, 20.682367], [2.006963, 1.809332, 0.937225], [4.00164, 3.578759, 1.782486], [4.000174, 0.927434, 2.727543], [2.002186, 2.689837, 3.66021], [1.99962, 0.02463, 4.350157], [1.918649, 6.237424, 15.053225], [3.978297, 7.95291, 13.76502], [1.999964, 0.860695, 13.059604], [1.973038, 7.107328, 12.106864], [3.982544, -0.015522, 11.173884], [7.976834, 6.218446, 10.302017], [1.978392, 8.002378, 9.439427], [3.987552, 0.893205, 8.495592], [3.988874, 7.130355, 7.529669], [1.990116, -0.00767, 6.877949], [3.992901, 1.817042, 5.605273], [6.107432, 3.490548, 16.351141], [5.955735, 0.842686, 17.030512], [3.974252, 2.602172, 17.948097], [3.973267, -0.053885, 18.90961], [5.953173, 1.713764, 19.777791], [3.971358, 3.512773, 20.672116], [4.007265, 6.277021, 0.940063], [5.998244, 8.040812, 1.7834], [5.995001, 5.395224, 2.73857], [3.994889, 7.155072, 3.669601], [3.99266, 4.481399, 4.342739], [3.976163, 1.563419, 15.052383], [6.113214, 3.506479, 13.740735], [3.979525, 5.369537, 12.869733], [3.98017, 2.627187, 12.132893], [5.978204, 4.451687, 11.163251], [2.000999, 1.757032, 10.293196], [3.985568, 3.52891, 9.44431], [5.989511, 5.358458, 8.493909], [5.985805, 2.664173, 7.549197], [3.987928, 4.450871, 6.875594], [5.99382, 6.278214, 5.605847], [7.967111, 8.016093, 16.33461], [7.968087, 5.347942, 17.048913], [5.97811, 7.080941, 17.979758], [5.964332, 4.412523, 18.922284], [7.965064, 6.177315, 19.773162], [5.974531, -0.943698, 20.682305], [5.999419, 1.814331, 0.942467], [7.995973, 3.5781, 1.779029], [7.993121, 0.928538, 2.726914], [5.993399, 2.690795, 3.667592], [5.993449, 0.017324, 4.340915], [6.02674, 6.236708, 15.05213], [7.970494, 8.036339, 13.767437], [5.957171, 0.860161, 13.060912], [5.987253, 7.107956, 12.105355], [7.975291, -0.019271, 11.15602], [3.983458, 6.25526, 10.223471], [5.992694, 8.002298, 9.436715], [7.9786, 0.898581, 8.490964], [7.981644, 7.126457, 7.552571], [5.985968, -0.008247, 6.871874], [7.987637, 1.819857, 5.599463], [1.847538, 3.492541, 16.350999], [1.994088, 0.842409, 17.0277], [7.968533, 2.576475, 18.071334], [7.966127, -0.057119, 18.932991], [1.992302, 1.712982, 19.776214], [7.963498, 3.519475, 20.705546], [7.991922, 6.276535, 0.939049], [2.005846, 8.048112, 1.803151], [2.004938, 5.390839, 2.720756], [7.993442, 7.15575, 3.663138], [7.994154, 4.48169, 4.333761], [7.967885, 1.700985, 15.051202], [1.840389, 3.506861, 13.740751], [7.970982, 5.367514, 13.048988], [7.973025, 2.594953, 12.012112], [1.986286, 4.451635, 11.163496], [5.966507, 1.756853, 10.293102], [7.978683, 3.533328, 9.411209], [1.983677, 5.359485, 8.493249], [1.991031, 2.664848, 7.551574], [7.981416, 4.45839, 6.862201], [1.993544, 6.282251, 5.602612], [3.976628, 4.199773, 15.034587]]}, "relaxed_by_dft_angstrom": {"symbols": ["Al", "Al", "Al", "Al", "Al", "Al", "Al", "Al", "Al", "Al", "Al", "Al", "Al", "Al", "Al", "Al", "Al", "Al", "Al", "Al", "Al", "Al", "Al", "Al", "Al", "Al", "Al", "Al", "Al", "Al", "Al", "Al", "Al", "Al", "Al", "Al", "Al", "Al", "Al", "Al", "Al", "Al", "Al", "Al", "Al", "Al", "Al", "Al", "Al", "Al", "Al", "Al", "Al", "Al", "Al", "Al", "Al", "Al", "Al", "Al", "Al", "Al", "Al", "Al", "Al", "Al", "Al", "Al", "Al", "Al", "Al", "Al", "Al", "Al", "Al", "Al", "Al", "Al", "Al", "Al", "Al", "Al", "Al", "Al", "Al", "Al", "Al", "Al", "Si"], "cell": [[7.9864, 0.0, 0.0], [0.0, 8.929067, 0.0], [1.963323, -0.967316, 20.647925]], "positions": [[3.973838, 7.929348, 16.326224], [3.972789, 5.345347, 17.251473], [1.964575, 7.085264, 17.98267], [1.962596, 4.411617, 18.935928], [3.970469, 6.202935, 19.843438], [9.957444, -0.945131, 20.682113], [2.005793, 1.802404, 0.938959], [3.999348, 3.571325, 1.782313], [4.001465, 0.930129, 2.725444], [2.002334, 2.696054, 3.66343], [2.005121, 0.032922, 4.34939], [1.931059, 6.197302, 15.046428], [3.981918, 7.949641, 13.76069], [2.001677, 0.864159, 13.057386], [1.975459, 7.107431, 12.102896], [3.983211, -0.011887, 11.172445], [7.976015, 6.223048, 10.298255], [1.981628, 7.997372, 9.439023], [3.984816, 0.886532, 8.494334], [3.986571, 7.128675, 7.542343], [1.98235, -0.004409, 6.879084], [3.994747, 1.831398, 5.609799], [6.077281, 3.492212, 16.349024], [5.953602, 0.841831, 17.024219], [3.972046, 2.608744, 17.971641], [3.970853, -0.047374, 18.910244], [5.956855, 1.717091, 19.77488], [3.970514, 3.508389, 20.683904], [4.009687, 6.270017, 0.946931], [5.997307, 8.037929, 1.781153], [5.99761, 5.391565, 2.729327], [4.000298, 7.159725, 3.665547], [4.000908, 4.489632, 4.339951], [3.97721, 1.578606, 15.051976], [6.081563, 3.519509, 13.735278], [3.984191, 5.363864, 12.840546], [3.983165, 2.631664, 12.116952], [5.989355, 4.452836, 11.144548], [1.995575, 1.755347, 10.300615], [3.984378, 3.518805, 9.438709], [5.98867, 5.356462, 8.479629], [5.97938, 2.660529, 7.56562], [3.984937, 4.455198, 6.875061], [5.993422, 6.287384, 5.605609], [7.965941, 8.003671, 16.32592], [7.966633, 5.330988, 17.059398], [5.979079, 7.086554, 17.98284], [5.980202, 4.412484, 18.935563], [7.962898, 6.186877, 19.776565], [5.96811, -0.944447, 20.682273], [5.998355, 1.809028, 0.939718], [7.996979, 3.56985, 1.780112], [7.99545, 0.929039, 2.724774], [5.996611, 2.696222, 3.660077], [5.996609, 0.023559, 4.338817], [6.025107, 6.198388, 15.043553], [7.976434, 8.025732, 13.764761], [5.961679, 0.865156, 13.061553], [5.991181, 7.109775, 12.102558], [7.975535, -0.00802, 11.162645], [3.984323, 6.242199, 10.226329], [5.985871, 8.000039, 9.438407], [7.976461, 0.892213, 8.497225], [7.978413, 7.122376, 7.561656], [5.988213, -0.005394, 6.874461], [7.986733, 1.834758, 5.608689], [1.870526, 3.491193, 16.349089], [1.993089, 0.840726, 17.026036], [7.964975, 2.578914, 18.030144], [7.963383, -0.046033, 18.923617], [1.983374, 1.717583, 19.775494], [7.961817, 3.508663, 20.688866], [7.988247, 6.268626, 0.946526], [2.005155, 8.040869, 1.799636], [2.005684, 5.390813, 2.725112], [7.993177, 7.161806, 3.664331], [7.993101, 4.49198, 4.335156], [7.969524, 1.712743, 15.03937], [1.880643, 3.515923, 13.734824], [7.975383, 5.354823, 13.028529], [7.975, 2.609895, 12.057984], [1.976294, 4.452163, 11.145439], [5.970443, 1.756819, 10.303371], [7.976792, 3.525121, 9.427738], [1.979662, 5.353709, 8.480394], [1.991175, 2.6609, 7.565674], [7.977704, 4.451639, 6.865507], [1.995193, 6.287857, 5.604757], [3.977408, 4.250992, 15.045614]]}}, {"cell": "Σ5(210) tilt boundary with one Si", "site": "in place of one Al, 0.1 Å from site 1, with like sites only 2.54 Å apart, 10 neighbours at 2.49–3.09 Å and the next at 3.80", "energy_from_the_grain_eV": -0.344, "k_mesh": [6, 6, 3], "energy_eV": -47648.595111634444, "stress_GPa": [[1.2765, -0.0077, -0.0206], [-0.0077, 1.1438, -0.0311], [-0.0206, -0.0311, 0.1159]], "total_site_moment_bohr_magnetons": 0.0, "start_made_by": "relaxation in the learned potential PET-OMat", "start_angstrom": {"symbols": ["Al", "Al", "Al", "Al", "Al", "Al", "Al", "Al", "Al", "Al", "Al", "Al", "Si", "Al", "Al", "Al", "Al", "Al", "Al", "Al", "Al", "Al", "Al", "Al", "Al", "Al", "Al", "Al", "Al", "Al", "Al", "Al", "Al", "Al", "Al", "Al", "Al", "Al", "Al", "Al", "Al", "Al", "Al", "Al", "Al", "Al", "Al", "Al", "Al", "Al", "Al", "Al", "Al", "Al", "Al", "Al", "Al", "Al", "Al", "Al", "Al", "Al", "Al", "Al", "Al", "Al", "Al", "Al", "Al", "Al", "Al", "Al", "Al", "Al", "Al", "Al", "Al", "Al", "Al", "Al", "Al", "Al", "Al", "Al", "Al", "Al", "Al", "Al"], "cell": [[7.9864, 0.0, 0.0], [0.0, 8.929067, 0.0], [1.963323, -0.967316, 20.647925]], "positions": [[3.971837, 7.978346, 16.189695], [3.971242, 5.320907, 16.950576], [1.998222, 7.080035, 17.922963], [1.981334, 4.42551, 18.898023], [3.969685, 6.192042, 19.732192], [9.96121, -0.946416, 20.648255], [2.00512, 1.811341, 0.902258], [3.999836, 3.582331, 1.771622], [3.998006, 0.929603, 2.715661], [2.00118, 2.693585, 3.653031], [2.000024, 0.025427, 4.352238], [1.905589, 6.142703, 15.077747], [3.982847, 8.061071, 13.711207], [2.008548, 0.857583, 13.137889], [2.007505, 7.112238, 12.189621], [3.985425, 0.018977, 11.203127], [7.979319, 6.242853, 10.350105], [1.990401, 8.010829, 9.493494], [3.988438, 0.912372, 8.531702], [3.989347, 7.138626, 7.609046], [1.991347, 0.00387, 6.89968], [3.99351, 1.835923, 5.622793], [5.981114, 3.51277, 16.33852], [5.945257, 0.837185, 16.984664], [3.970398, 2.620267, 17.957098], [3.970632, -0.047976, 18.859709], [5.964003, 1.718893, 19.746608], [3.969051, 3.519605, 20.659017], [4.001567, 6.282211, 0.913511], [5.997739, 8.049122, 1.772255], [5.995594, 5.394453, 2.718581], [3.997356, 7.159148, 3.654945], [3.995381, 4.490815, 4.354901], [3.972958, 1.772787, 15.068284], [5.979401, 3.542001, 13.794855], [3.980098, 5.387296, 13.187715], [3.983286, 2.647016, 12.166622], [5.968561, 4.47105, 11.226796], [1.987499, 1.771749, 10.359685], [3.987722, 3.544964, 9.489763], [5.983182, 5.37187, 8.552186], [5.98752, 2.676366, 7.596604], [3.989626, 4.472098, 6.902958], [5.989063, 6.297461, 5.625446], [7.963803, 7.978958, 16.336185], [7.964388, 5.303457, 17.05353], [5.942153, 7.080339, 17.922101], [5.959432, 4.425907, 18.898072], [7.962854, 6.196225, 19.747906], [5.963515, -0.946385, 20.64784], [5.998637, 1.817175, 0.917986], [7.995268, 3.581472, 1.772019], [7.993946, 0.929234, 2.716886], [5.993882, 2.695299, 3.657411], [5.99269, 0.027354, 4.353467], [6.0379, 6.146853, 15.074154], [7.975764, 8.001989, 13.797129], [5.954006, 0.857076, 13.140315], [5.960327, 7.112327, 12.189636], [7.978049, -0.001423, 11.224593], [3.986108, 6.244655, 10.377901], [5.984782, 8.010158, 9.493199], [7.981324, 0.906283, 8.544441], [7.983015, 7.138998, 7.594013], [5.987529, 0.00325, 6.900095], [7.987474, 1.834891, 5.626682], [1.96135, 3.511014, 16.338655], [1.997761, 0.835927, 16.985547], [7.963072, 2.587329, 17.959769], [7.963223, -0.049297, 18.893946], [1.97549, 1.719019, 19.746474], [7.962366, 3.519981, 20.655773], [7.994785, 6.281927, 0.913921], [2.004193, 8.046933, 1.766418], [2.002434, 5.395035, 2.718328], [7.990573, 7.158893, 3.656662], [7.990267, 4.489906, 4.354535], [7.966942, 1.700996, 15.062338], [1.982354, 3.542212, 13.794751], [7.974054, 5.331488, 13.070117], [7.976077, 2.630064, 12.1577], [2.000301, 4.470747, 11.22637], [5.983964, 1.771782, 10.359492], [7.980607, 3.547507, 9.489309], [1.993699, 5.372038, 8.552049], [1.991835, 2.676604, 7.597716], [7.982541, 4.472336, 6.902222], [1.998785, 6.297835, 5.626142]]}, "relaxed_by_dft_angstrom": {"symbols": ["Al", "Al", "Al", "Al", "Al", "Al", "Al", "Al", "Al", "Al", "Al", "Al", "Si", "Al", "Al", "Al", "Al", "Al", "Al", "Al", "Al", "Al", "Al", "Al", "Al", "Al", "Al", "Al", "Al", "Al", "Al", "Al", "Al", "Al", "Al", "Al", "Al", "Al", "Al", "Al", "Al", "Al", "Al", "Al", "Al", "Al", "Al", "Al", "Al", "Al", "Al", "Al", "Al", "Al", "Al", "Al", "Al", "Al", "Al", "Al", "Al", "Al", "Al", "Al", "Al", "Al", "Al", "Al", "Al", "Al", "Al", "Al", "Al", "Al", "Al", "Al", "Al", "Al", "Al", "Al", "Al", "Al", "Al", "Al", "Al", "Al", "Al", "Al"], "cell": [[7.9864, 0.0, 0.0], [0.0, 8.929067, 0.0], [1.963323, -0.967316, 20.647925]], "positions": [[3.97163, 7.990432, 16.212007], [3.971954, 5.325546, 16.989728], [1.990608, 7.084371, 17.92955], [1.973395, 4.432214, 18.899337], [3.9684, 6.195717, 19.743612], [9.959168, -0.946609, 20.650221], [2.003532, 1.809031, 0.905794], [3.997889, 3.577941, 1.771345], [3.999106, 0.928004, 2.714035], [2.00372, 2.694642, 3.652176], [2.003413, 0.029409, 4.351774], [1.935514, 6.139931, 15.071298], [3.98289, 8.0121, 13.721374], [2.015553, 0.858052, 13.120085], [2.002336, 7.115622, 12.178483], [3.983999, 0.019594, 11.21069], [7.978707, 6.248104, 10.365545], [1.989859, 8.009484, 9.498354], [3.987105, 0.901056, 8.539534], [3.988415, 7.133841, 7.610888], [1.993651, 0.001662, 6.901044], [3.994881, 1.840674, 5.63067], [5.975118, 3.511583, 16.335193], [5.957546, 0.8405, 17.00291], [3.969867, 2.625467, 17.957598], [3.969123, -0.042272, 18.868584], [5.964125, 1.727269, 19.751302], [3.967662, 3.521115, 20.65645], [4.000934, 6.279224, 0.91417], [5.996661, 8.044374, 1.771344], [5.996327, 5.394447, 2.71825], [3.999395, 7.161577, 3.654062], [3.998479, 4.495822, 4.355854], [3.976144, 1.729394, 15.070893], [5.97746, 3.535215, 13.791225], [3.982895, 5.368012, 13.129268], [3.984013, 2.65822, 12.157328], [5.978922, 4.479922, 11.221027], [1.98727, 1.774071, 10.357287], [3.985782, 3.541044, 9.488825], [5.984669, 5.367736, 8.5468], [5.983931, 2.670176, 7.608509], [3.988792, 4.470693, 6.906369], [5.992792, 6.305953, 5.628091], [7.964216, 7.972875, 16.327199], [7.964411, 5.306324, 17.037113], [5.948988, 7.084335, 17.930132], [5.964867, 4.431849, 18.899063], [7.961342, 6.198113, 19.745698], [5.962534, -0.945476, 20.650518], [5.99705, 1.811005, 0.915279], [7.994954, 3.577704, 1.771536], [7.994752, 0.92772, 2.713895], [5.994275, 2.696869, 3.651915], [5.99597, 0.033514, 4.351158], [6.015652, 6.141324, 15.070473], [7.975761, 8.010138, 13.786609], [5.949063, 0.857729, 13.119206], [5.965556, 7.115429, 12.177836], [7.977854, 0.013114, 11.213627], [3.985167, 6.242356, 10.356826], [5.982051, 8.009898, 9.498154], [7.979955, 0.903166, 8.537661], [7.981353, 7.137968, 7.607096], [5.982772, 0.0018, 6.899984], [7.987589, 1.840733, 5.625243], [1.967833, 3.511696, 16.335565], [1.986162, 0.840376, 17.001697], [7.963075, 2.602938, 17.95857], [7.962211, -0.040003, 18.891309], [1.97281, 1.726274, 19.750943], [7.961082, 3.519879, 20.659341], [7.993103, 6.278883, 0.915391], [2.003472, 8.043152, 1.770167], [2.004128, 5.394427, 2.717727], [7.991548, 7.161508, 3.654822], [7.993676, 4.493875, 4.354291], [7.969366, 1.696254, 15.054809], [1.988822, 3.535003, 13.791235], [7.976016, 5.335492, 13.085255], [7.977663, 2.63207, 12.16493], [1.989883, 4.480614, 11.221747], [5.983163, 1.773736, 10.357203], [7.979451, 3.546033, 9.491631], [1.988052, 5.368016, 8.54607], [1.992242, 2.670888, 7.607188], [7.980205, 4.470598, 6.903193], [1.996774, 6.304719, 5.629257]]}}, {"cell": "Σ5(210) tilt boundary with one Si", "site": "in place of one Al, 0.1 Å from site 3, 11 neighbours at 2.71–2.96 Å and the next at 3.99", "energy_from_the_grain_eV": -0.133, "k_mesh": [6, 6, 3], "energy_eV": -47648.38694405034, "stress_GPa": [[1.2775, -0.0073, -0.017], [-0.0073, 1.1905, -0.0354], [-0.017, -0.0354, -0.0607]], "total_site_moment_bohr_magnetons": 0.0, "start_made_by": "relaxation in the learned potential PET-OMat", "start_angstrom": {"symbols": ["Al", "Al", "Al", "Al", "Al", "Al", "Al", "Al", "Al", "Al", "Al", "Al", "Al", "Al", "Al", "Al", "Al", "Al", "Al", "Al", "Al", "Al", "Al", "Al", "Al", "Al", "Al", "Al", "Al", "Al", "Al", "Al", "Al", "Al", "Al", "Si", "Al", "Al", "Al", "Al", "Al", "Al", "Al", "Al", "Al", "Al", "Al", "Al", "Al", "Al", "Al", "Al", "Al", "Al", "Al", "Al", "Al", "Al", "Al", "Al", "Al", "Al", "Al", "Al", "Al", "Al", "Al", "Al", "Al", "Al", "Al", "Al", "Al", "Al", "Al", "Al", "Al", "Al", "Al", "Al", "Al", "Al", "Al", "Al", "Al", "Al", "Al", "Al"], "cell": [[7.9864, 0.0, 0.0], [0.0, 8.929067, 0.0], [1.963323, -0.967316, 20.647925]], "positions": [[3.969802, 7.984486, 16.324771], [3.96989, 5.320344, 17.017283], [1.97254, 7.085981, 17.959751], [1.972706, 4.430655, 18.896373], [3.968333, 6.198171, 19.756215], [9.957638, -0.935067, 20.66193], [2.003891, 1.824167, 0.918127], [4.000108, 3.590098, 1.774844], [3.998015, 0.936549, 2.722063], [2.00014, 2.698652, 3.658774], [1.998585, 0.028937, 4.352933], [1.98797, 6.191215, 15.054686], [3.982082, 7.962871, 13.78773], [1.991296, 0.876244, 13.10574], [1.990642, 7.079242, 12.165124], [3.986359, -0.032473, 11.221105], [7.980696, 6.227887, 10.341252], [1.993295, 7.991411, 9.480033], [3.989118, 0.890442, 8.549847], [3.990527, 7.127706, 7.596956], [1.998946, -0.002625, 6.896161], [3.99453, 1.830913, 5.623031], [5.963328, 3.530258, 16.3162], [5.964838, 0.856161, 17.00492], [3.968709, 2.619117, 17.949073], [3.969128, -0.029982, 18.897814], [5.965987, 1.73567, 19.750387], [3.967844, 3.527071, 20.660513], [4.000559, 6.287694, 0.91924], [5.996969, 8.054606, 1.777142], [5.994965, 5.400351, 2.721691], [3.99677, 7.163416, 3.658606], [3.995386, 4.493715, 4.354626], [3.972967, 1.72945, 15.04695], [5.906463, 3.599409, 13.773902], [3.983194, 5.35912, 13.086739], [3.985536, 2.622638, 12.126948], [5.978975, 4.453759, 11.210669], [1.98601, 1.751521, 10.3505], [3.989086, 3.534359, 9.482515], [5.987792, 5.361894, 8.5345], [5.985443, 2.66302, 7.598032], [3.990593, 4.459106, 6.900536], [5.987645, 6.294328, 5.622873], [7.962479, 7.988109, 16.332219], [7.962917, 5.322531, 17.025294], [5.96499, 7.08563, 17.959378], [5.9651, 4.430597, 18.896911], [7.961731, 6.19932, 19.758934], [5.964424, -0.935433, 20.662168], [5.996798, 1.824091, 0.919744], [7.993256, 3.58966, 1.774126], [7.991102, 0.936322, 2.722006], [5.992696, 2.699174, 3.658908], [5.991679, 0.029668, 4.353715], [5.95634, 6.188405, 15.050262], [7.975967, 8.012751, 13.789955], [5.973933, 0.875923, 13.107621], [5.979187, 7.079707, 12.165564], [7.979378, -0.006624, 11.211683], [3.987236, 6.209489, 10.37515], [5.984488, 7.991866, 9.480308], [7.983027, 0.890347, 8.533645], [7.984035, 7.130282, 7.579555], [5.982109, -0.002831, 6.897086], [7.987685, 1.827312, 5.62237], [1.976255, 3.530204, 16.315421], [1.975105, 0.856196, 17.0058], [7.962098, 2.619705, 17.942198], [7.9624, -0.029141, 18.899868], [1.971253, 1.735542, 19.750415], [7.96113, 3.527165, 20.658389], [7.993894, 6.287698, 0.919722], [2.003071, 8.053992, 1.775939], [2.001726, 5.400516, 2.722596], [7.989479, 7.162677, 3.661664], [7.98845, 4.492879, 4.35224], [7.967084, 1.725684, 15.05167], [2.060794, 3.600452, 13.77325], [7.976833, 5.327961, 13.105119], [7.978211, 2.640348, 12.189181], [1.994373, 4.453043, 11.209906], [5.98919, 1.751436, 10.351216], [7.981947, 3.526113, 9.487173], [1.990743, 5.361779, 8.534117], [1.996084, 2.663449, 7.597106], [7.983399, 4.455042, 6.896235], [2.001128, 6.293763, 5.622498]]}, "relaxed_by_dft_angstrom": {"symbols": ["Al", "Al", "Al", "Al", "Al", "Al", "Al", "Al", "Al", "Al", "Al", "Al", "Al", "Al", "Al", "Al", "Al", "Al", "Al", "Al", "Al", "Al", "Al", "Al", "Al", "Al", "Al", "Al", "Al", "Al", "Al", "Al", "Al", "Al", "Al", "Si", "Al", "Al", "Al", "Al", "Al", "Al", "Al", "Al", "Al", "Al", "Al", "Al", "Al", "Al", "Al", "Al", "Al", "Al", "Al", "Al", "Al", "Al", "Al", "Al", "Al", "Al", "Al", "Al", "Al", "Al", "Al", "Al", "Al", "Al", "Al", "Al", "Al", "Al", "Al", "Al", "Al", "Al", "Al", "Al", "Al", "Al", "Al", "Al", "Al", "Al", "Al", "Al"], "cell": [[7.9864, 0.0, 0.0], [0.0, 8.929067, 0.0], [1.963323, -0.967316, 20.647925]], "positions": [[3.969964, 7.970709, 16.323711], [3.970678, 5.310236, 17.040561], [1.97194, 7.083707, 17.96099], [1.970285, 4.431486, 18.903343], [3.967885, 6.198623, 19.76381], [9.95621, -0.937672, 20.66321], [2.002951, 1.820402, 0.920622], [3.999407, 3.588774, 1.775854], [3.99909, 0.938352, 2.722666], [2.001941, 2.705773, 3.659216], [2.002182, 0.038068, 4.354104], [1.992398, 6.176212, 15.064169], [3.983256, 7.971679, 13.779581], [1.994534, 0.878131, 13.100509], [1.989365, 7.095481, 12.153392], [3.985427, -0.005404, 11.208219], [7.979361, 6.229531, 10.349816], [1.988842, 7.992452, 9.485639], [3.987515, 0.884417, 8.537373], [3.989242, 7.123209, 7.599156], [1.992919, -0.009631, 6.899949], [3.994755, 1.841177, 5.62807], [5.969168, 3.521215, 16.320815], [5.966752, 0.851243, 17.013548], [3.968524, 2.613825, 17.954178], [3.968495, -0.033065, 18.900247], [5.964579, 1.735121, 19.755832], [3.966904, 3.525596, 20.662924], [4.00003, 6.285364, 0.922941], [5.995755, 8.051991, 1.778582], [5.996541, 5.403164, 2.722477], [3.9978, 7.169705, 3.658732], [3.998593, 4.503609, 4.350661], [3.977254, 1.699643, 15.052225], [5.901231, 3.589304, 13.776099], [3.984264, 5.372175, 13.025958], [3.985516, 2.629585, 12.11647], [5.980837, 4.461206, 11.196915], [1.981003, 1.761177, 10.347431], [3.98751, 3.524816, 9.47169], [5.986003, 5.355059, 8.533264], [5.983669, 2.656745, 7.600932], [3.9893, 4.458174, 6.895618], [5.991938, 6.302371, 5.625168], [7.963313, 7.981505, 16.328513], [7.963641, 5.319339, 17.029484], [5.965706, 7.083483, 17.961049], [5.966502, 4.431188, 18.902962], [7.960781, 6.200475, 19.760916], [5.964561, -0.937173, 20.663493], [5.996698, 1.820848, 0.922222], [7.99229, 3.587555, 1.776314], [7.99267, 0.938098, 2.723172], [5.994086, 2.70465, 3.659207], [5.994884, 0.037314, 4.354246], [5.957345, 6.174854, 15.063206], [7.977441, 8.00007, 13.785995], [5.972218, 0.877071, 13.100308], [5.981327, 7.096125, 12.15366], [7.978995, -0.003861, 11.215749], [3.986795, 6.227047, 10.337398], [5.985601, 7.992648, 9.484986], [7.981097, 0.888622, 8.535871], [7.981855, 7.12249, 7.597931], [5.98479, -0.009074, 6.900024], [7.987711, 1.835642, 5.624007], [1.971249, 3.521377, 16.320378], [1.974466, 0.851477, 17.011676], [7.962301, 2.618272, 17.952478], [7.961509, -0.029538, 18.901287], [1.971015, 1.735044, 19.75547], [7.960694, 3.525901, 20.663479], [7.992895, 6.285837, 0.923803], [2.002701, 8.052745, 1.778594], [2.001887, 5.403143, 2.722001], [7.991407, 7.169546, 3.66176], [7.991488, 4.503029, 4.352763], [7.968365, 1.724127, 15.042252], [2.067663, 3.591646, 13.776222], [7.976207, 5.326403, 13.107539], [7.978632, 2.647062, 12.190848], [1.990707, 4.461674, 11.196874], [5.991998, 1.761163, 10.348041], [7.980477, 3.528392, 9.48949], [1.989429, 5.354904, 8.531998], [1.994087, 2.656869, 7.600072], [7.9817, 4.451323, 6.898237], [1.997505, 6.30224, 5.624793]]}}, {"cell": "clean Σ9(221) tilt boundary", "dft_version": "0.2.0", "k_mesh": [6, 6, 2], "energy_eV": -51873.95274300951, "stress_GPa": [[0.6653, -0.0, -0.0], [-0.0, 0.4298, -0.0756], [-0.0, -0.0756, -0.1205]], "total_site_moment_bohr_magnetons": 0.0, "start_made_by": "relaxation in the learned potential PET-OMat", "start_angstrom": {"symbols": ["Al", "Al", "Al", "Al", "Al", "Al", "Al", "Al", "Al", "Al", "Al", "Al", "Al", "Al", "Al", "Al", "Al", "Al", "Al", "Al", "Al", "Al", "Al", "Al", "Al", "Al", "Al", "Al", "Al", "Al", "Al", "Al", "Al", "Al", "Al", "Al", "Al", "Al", "Al", "Al", "Al", "Al", "Al", "Al", "Al", "Al", "Al", "Al", "Al", "Al", "Al", "Al", "Al", "Al", "Al", "Al", "Al", "Al", "Al", "Al", "Al", "Al", "Al", "Al", "Al", "Al", "Al", "Al", "Al", "Al", "Al", "Al", "Al", "Al", "Al", "Al", "Al", "Al", "Al", "Al", "Al", "Al", "Al", "Al", "Al", "Al", "Al", "Al", "Al", "Al", "Al", "Al", "Al", "Al", "Al", "Al"], "cell": [[8.470856, 0.0, 0.0], [0.0, 8.470856, 0.0], [-0.0, -1.976533, 22.169873]], "positions": [[0.696981, 6.234235, 17.330133], [2.10879, 0.186205, 16.924385], [0.696981, 1.96728, 18.621892], [2.10879, 4.391044, 18.980704], [0.696981, -1.683618, 19.920353], [2.10879, 0.587889, 20.543976], [0.696981, 2.988031, 21.191383], [2.10879, 5.304702, 21.759375], [0.696981, 1.185464, 0.437215], [2.10879, 3.502134, 1.005208], [0.696981, 5.902277, 1.652615], [2.10879, 8.173784, 2.276238], [0.696981, 2.099122, 3.215887], [2.10879, 4.522885, 3.574698], [0.696981, 6.30396, 5.272205], [2.10879, 0.255931, 4.866457], [0.696981, 2.575184, 16.034259], [2.10879, 4.859469, 15.412936], [0.696981, -1.197228, 14.764753], [2.10879, 1.113983, 14.130154], [0.696981, 3.473735, 13.374828], [2.10879, 5.840253, 12.779496], [0.696981, -0.286709, 12.099228], [2.10879, 2.048191, 11.437266], [0.696981, 4.441974, 10.759324], [2.10879, 6.776875, 10.097363], [0.696981, 0.649913, 9.417095], [2.10879, 3.016431, 8.821762], [0.696981, 5.376183, 8.066436], [2.10879, 7.687393, 7.431838], [0.696981, 1.630697, 6.783655], [2.10879, 3.914982, 6.162332], [3.5206, 6.234235, 17.330133], [4.932409, 0.186205, 16.924385], [3.5206, 1.96728, 18.621892], [4.932409, 4.391044, 18.980704], [3.5206, -1.683618, 19.920353], [4.932409, 0.587889, 20.543976], [3.5206, 2.988031, 21.191383], [4.932409, 5.304702, 21.759375], [3.5206, 1.185464, 0.437215], [4.932409, 3.502134, 1.005208], [3.5206, 5.902277, 1.652615], [4.932409, 8.173784, 2.276238], [3.5206, 2.099122, 3.215887], [4.932409, 4.522885, 3.574698], [3.5206, 6.30396, 5.272205], [4.932409, 0.255931, 4.866457], [3.5206, 2.575184, 16.034259], [4.932409, 4.859469, 15.412936], [3.5206, -1.197228, 14.764753], [4.932409, 1.113983, 14.130154], [3.5206, 3.473735, 13.374828], [4.932409, 5.840253, 12.779496], [3.5206, -0.286709, 12.099228], [4.932409, 2.048191, 11.437266], [3.5206, 4.441974, 10.759324], [4.932409, 6.776875, 10.097363], [3.5206, 0.649913, 9.417095], [4.932409, 3.016431, 8.821762], [3.5206, 5.376183, 8.066436], [4.932409, 7.687393, 7.431838], [3.5206, 1.630697, 6.783655], [4.932409, 3.914982, 6.162332], [6.344218, 6.234235, 17.330133], [7.756028, 0.186205, 16.924385], [6.344218, 1.96728, 18.621892], [7.756028, 4.391044, 18.980704], [6.344218, -1.683618, 19.920353], [7.756028, 0.587889, 20.543976], [6.344218, 2.988031, 21.191383], [7.756028, 5.304702, 21.759375], [6.344218, 1.185464, 0.437215], [7.756028, 3.502134, 1.005208], [6.344218, 5.902277, 1.652615], [7.756028, 8.173784, 2.276238], [6.344218, 2.099122, 3.215887], [7.756028, 4.522885, 3.574698], [6.344218, 6.30396, 5.272205], [7.756028, 0.255931, 4.866457], [6.344218, 2.575184, 16.034259], [7.756028, 4.859469, 15.412936], [6.344218, -1.197228, 14.764753], [7.756028, 1.113983, 14.130154], [6.344218, 3.473735, 13.374828], [7.756028, 5.840253, 12.779496], [6.344218, -0.286709, 12.099228], [7.756028, 2.048191, 11.437266], [6.344218, 4.441974, 10.759324], [7.756028, 6.776875, 10.097363], [6.344218, 0.649913, 9.417095], [7.756028, 3.016431, 8.821762], [6.344218, 5.376183, 8.066436], [7.756028, 7.687393, 7.431838], [6.344218, 1.630697, 6.783655], [7.756028, 3.914982, 6.162332]]}, "relaxed_by_dft_angstrom": {"symbols": ["Al", "Al", "Al", "Al", "Al", "Al", "Al", "Al", "Al", "Al", "Al", "Al", "Al", "Al", "Al", "Al", "Al", "Al", "Al", "Al", "Al", "Al", "Al", "Al", "Al", "Al", "Al", "Al", "Al", "Al", "Al", "Al", "Al", "Al", "Al", "Al", "Al", "Al", "Al", "Al", "Al", "Al", "Al", "Al", "Al", "Al", "Al", "Al", "Al", "Al", "Al", "Al", "Al", "Al", "Al", "Al", "Al", "Al", "Al", "Al", "Al", "Al", "Al", "Al", "Al", "Al", "Al", "Al", "Al", "Al", "Al", "Al", "Al", "Al", "Al", "Al", "Al", "Al", "Al", "Al", "Al", "Al", "Al", "Al", "Al", "Al", "Al", "Al", "Al", "Al", "Al", "Al", "Al", "Al", "Al", "Al"], "cell": [[8.470856, 0.0, 0.0], [0.0, 8.470856, 0.0], [0.0, -1.976533, 22.169873]], "positions": [[0.696981, 6.229001, 17.336479], [2.10879, 0.177222, 16.872557], [0.696981, 1.940327, 18.605692], [2.10879, 4.371226, 19.00581], [0.696981, -1.684727, 19.921226], [2.10879, 0.599334, 20.554629], [0.696981, 2.985345, 21.175423], [2.10879, 5.308832, 21.767718], [0.696981, 1.181334, 0.428872], [2.10879, 3.50482, 1.021167], [0.696981, 5.890831, 1.641961], [2.10879, 8.174893, 2.275364], [0.696981, 2.118939, 3.190781], [2.10879, 4.549839, 3.590899], [0.696981, 6.312944, 5.324033], [2.10879, 0.261165, 4.860111], [0.696981, 2.576846, 16.02574], [2.10879, 4.871409, 15.406802], [0.696981, -1.206397, 14.759712], [2.10879, 1.113511, 14.11714], [0.696981, 3.477314, 13.383515], [2.10879, 5.834682, 12.773413], [0.696981, -0.284554, 12.097152], [2.10879, 2.055143, 11.438552], [0.696981, 4.435023, 10.758039], [2.10879, 6.774719, 10.099438], [0.696981, 0.655483, 9.423177], [2.10879, 3.012851, 8.813076], [0.696981, 5.376655, 8.079451], [2.10879, 7.696562, 7.436878], [0.696981, 1.618757, 6.789789], [2.10879, 3.913319, 6.170851], [3.5206, 6.229001, 17.336479], [4.932409, 0.177222, 16.872557], [3.5206, 1.940327, 18.605692], [4.932409, 4.371226, 19.00581], [3.5206, -1.684727, 19.921226], [4.932409, 0.599334, 20.554629], [3.5206, 2.985345, 21.175423], [4.932409, 5.308832, 21.767718], [3.5206, 1.181334, 0.428872], [4.932409, 3.50482, 1.021167], [3.5206, 5.890831, 1.641961], [4.932409, 8.174893, 2.275364], [3.5206, 2.118939, 3.190781], [4.932409, 4.549839, 3.590899], [3.5206, 6.312944, 5.324033], [4.932409, 0.261165, 4.860111], [3.5206, 2.576846, 16.02574], [4.932409, 4.871409, 15.406802], [3.5206, -1.206397, 14.759712], [4.932409, 1.113511, 14.11714], [3.5206, 3.477314, 13.383515], [4.932409, 5.834682, 12.773413], [3.5206, -0.284554, 12.097152], [4.932409, 2.055143, 11.438552], [3.5206, 4.435023, 10.758039], [4.932409, 6.774719, 10.099438], [3.5206, 0.655483, 9.423177], [4.932409, 3.012851, 8.813076], [3.5206, 5.376655, 8.079451], [4.932409, 7.696562, 7.436878], [3.5206, 1.618757, 6.789789], [4.932409, 3.913319, 6.170851], [6.344218, 6.229001, 17.336479], [7.756028, 0.177222, 16.872557], [6.344218, 1.940327, 18.605692], [7.756028, 4.371226, 19.00581], [6.344218, -1.684727, 19.921226], [7.756028, 0.599334, 20.554629], [6.344218, 2.985345, 21.175423], [7.756028, 5.308832, 21.767718], [6.344218, 1.181334, 0.428872], [7.756028, 3.50482, 1.021167], [6.344218, 5.890831, 1.641961], [7.756028, 8.174893, 2.275364], [6.344218, 2.118939, 3.190781], [7.756028, 4.549839, 3.590899], [6.344218, 6.312944, 5.324033], [7.756028, 0.261165, 4.860111], [6.344218, 2.576846, 16.02574], [7.756028, 4.871409, 15.406802], [6.344218, -1.206397, 14.759712], [7.756028, 1.113511, 14.11714], [6.344218, 3.477314, 13.383515], [7.756028, 5.834682, 12.773413], [6.344218, -0.284554, 12.097152], [7.756028, 2.055143, 11.438552], [6.344218, 4.435023, 10.758039], [7.756028, 6.774719, 10.099438], [6.344218, 0.655483, 9.423177], [7.756028, 3.012851, 8.813076], [6.344218, 5.376655, 8.079451], [7.756028, 7.696562, 7.436878], [6.344218, 1.618757, 6.789789], [7.756028, 3.913319, 6.170851]]}}, {"cell": "Σ9(221) tilt boundary with one Si", "site": "in place of one Al, 0.1 Å from site 2, with like sites only 2.82 Å apart, 10 neighbours at 2.61–3.03 Å and the next at 3.87", "energy_from_the_grain_eV": -0.248, "k_mesh": [6, 6, 2], "energy_eV": -51972.25637127998, "stress_GPa": [[0.784, -0.0, -0.0], [-0.0, 0.4749, -0.0177], [-0.0, -0.0177, 0.1481]], "total_site_moment_bohr_magnetons": 0.0, "start_made_by": "relaxation in the learned potential PET-OMat", "start_angstrom": {"symbols": ["Al", "Al", "Al", "Al", "Al", "Al", "Al", "Al", "Al", "Al", "Al", "Al", "Al", "Al", "Al", "Al", "Al", "Al", "Al", "Al", "Al", "Al", "Al", "Al", "Al", "Al", "Al", "Al", "Al", "Al", "Al", "Al", "Al", "Al", "Al", "Al", "Al", "Al", "Al", "Al", "Al", "Al", "Al", "Al", "Al", "Al", "Al", "Al", "Al", "Al", "Al", "Al", "Al", "Al", "Al", "Al", "Al", "Al", "Al", "Al", "Al", "Al", "Al", "Al", "Al", "Al", "Al", "Al", "Al", "Al", "Al", "Al", "Al", "Al", "Al", "Si", "Al", "Al", "Al", "Al", "Al", "Al", "Al", "Al", "Al", "Al", "Al", "Al", "Al", "Al", "Al", "Al", "Al", "Al", "Al", "Al"], "cell": [[8.470856, 0.0, 0.0], [0.0, 8.470856, 0.0], [0.0, -1.976533, 22.169873]], "positions": [[0.698591, 6.233614, 17.34707], [2.109762, 0.182956, 16.883], [0.697588, 1.949053, 18.616424], [2.107549, 4.38322, 19.033472], [0.698307, -1.676788, 19.938989], [2.112172, 0.608585, 20.565269], [0.698786, 2.985263, 21.193875], [2.102537, 5.320862, 21.799396], [0.686408, 1.179022, 0.457945], [2.110505, 3.513131, 1.029868], [0.684123, 5.917664, 1.665777], [2.083435, 8.190361, 2.294787], [0.692397, 2.137443, 3.194567], [2.108738, 4.556689, 3.597425], [0.700235, 6.314413, 5.328529], [2.1056, 0.257962, 4.861541], [0.698243, 2.579267, 16.031505], [2.110935, 4.875834, 15.415023], [0.697951, -1.204181, 14.765803], [2.109797, 1.115687, 14.12053], [0.698303, 3.48026, 13.387188], [2.109951, 5.837305, 12.776503], [0.697682, -0.282591, 12.097655], [2.109674, 2.05667, 11.438993], [0.697692, 4.437045, 10.758662], [2.10956, 6.776873, 10.099654], [0.697009, 0.658223, 9.4181], [2.105881, 3.010288, 8.807991], [0.697205, 5.380451, 8.079512], [2.107774, 7.698936, 7.435166], [0.681704, 1.609934, 6.764891], [2.108576, 3.908165, 6.172559], [3.521544, 6.233661, 17.355603], [4.933326, 0.182956, 16.883], [3.521544, 1.954173, 18.620505], [4.935539, 4.38322, 19.033472], [3.521544, -1.682564, 19.950184], [4.930915, 0.608585, 20.565269], [3.521544, 3.005078, 21.195348], [4.94055, 5.320862, 21.799396], [3.521544, 1.193072, 0.449878], [4.932582, 3.513131, 1.029868], [3.521544, 5.908693, 1.665908], [4.959653, 8.190361, 2.294787], [3.521544, 2.127915, 3.208096], [4.93435, 4.556689, 3.597425], [3.521544, 6.309849, 5.335179], [4.937487, 0.257962, 4.861541], [3.521544, 2.577886, 16.032074], [4.932152, 4.875834, 15.415023], [3.521544, -1.204356, 14.76838], [4.93329, 1.115687, 14.12053], [3.521544, 3.480034, 13.387276], [4.933136, 5.837305, 12.776503], [3.521544, -0.283009, 12.100126], [4.933414, 2.05667, 11.438993], [3.521544, 4.434425, 10.757808], [4.933528, 6.776873, 10.099654], [3.521544, 0.65713, 9.422789], [4.937206, 3.010288, 8.807991], [3.521544, 5.376713, 8.080732], [4.935314, 7.698936, 7.435166], [3.521544, 1.616814, 6.788387], [4.934511, 3.908165, 6.172559], [6.344496, 6.233614, 17.34707], [7.756972, 0.182796, 16.881194], [6.3455, 1.949053, 18.616424], [7.756972, 4.377798, 19.01262], [6.344781, -1.676788, 19.938989], [7.756972, 0.603705, 20.570004], [6.344302, 2.985263, 21.193875], [7.756972, 5.302179, 21.771679], [6.356679, 1.179022, 0.457945], [7.756972, 3.505298, 1.039301], [6.358965, 5.917664, 1.665777], [7.756972, 8.151533, 2.183855], [6.350691, 2.137443, 3.194567], [7.756972, 4.57019, 3.602775], [6.342852, 6.314413, 5.328529], [7.756972, 0.215792, 4.726064], [6.344844, 2.579267, 16.031505], [7.756972, 4.875211, 15.412904], [6.345136, -1.204181, 14.765803], [7.756972, 1.115519, 14.121316], [6.344785, 3.48026, 13.387188], [7.756972, 5.838141, 12.774562], [6.345405, -0.282591, 12.097655], [7.756972, 2.057089, 11.442104], [6.345396, 4.437045, 10.758662], [7.756972, 6.78032, 10.091013], [6.346078, 0.658223, 9.4181], [7.756972, 3.012449, 8.814073], [6.345882, 5.380451, 8.079512], [7.756972, 7.707446, 7.411097], [6.361383, 1.609934, 6.764891], [7.756972, 3.917787, 6.176943]]}, "relaxed_by_dft_angstrom": {"symbols": ["Al", "Al", "Al", "Al", "Al", "Al", "Al", "Al", "Al", "Al", "Al", "Al", "Al", "Al", "Al", "Al", "Al", "Al", "Al", "Al", "Al", "Al", "Al", "Al", "Al", "Al", "Al", "Al", "Al", "Al", "Al", "Al", "Al", "Al", "Al", "Al", "Al", "Al", "Al", "Al", "Al", "Al", "Al", "Al", "Al", "Al", "Al", "Al", "Al", "Al", "Al", "Al", "Al", "Al", "Al", "Al", "Al", "Al", "Al", "Al", "Al", "Al", "Al", "Al", "Al", "Al", "Al", "Al", "Al", "Al", "Al", "Al", "Al", "Al", "Al", "Si", "Al", "Al", "Al", "Al", "Al", "Al", "Al", "Al", "Al", "Al", "Al", "Al", "Al", "Al", "Al", "Al", "Al", "Al", "Al", "Al"], "cell": [[8.470856, 0.0, 0.0], [0.0, 8.470856, 0.0], [0.0, -1.976533, 22.169873]], "positions": [[0.700205, 6.226122, 17.348334], [2.110631, 0.179111, 16.88187], [0.700036, 1.944689, 18.618573], [2.110948, 4.376287, 19.031192], [0.695001, -1.667499, 19.938553], [2.109146, 0.61219, 20.57974], [0.698828, 2.991891, 21.193332], [2.109322, 5.319713, 21.780625], [0.692065, 1.19474, 0.456204], [2.108239, 3.519015, 1.04076], [0.690323, 5.914822, 1.655979], [2.092744, 8.193729, 2.283633], [0.69783, 2.151921, 3.220245], [2.109046, 4.574162, 3.597636], [0.705641, 6.298367, 5.359401], [2.111389, 0.246319, 4.856824], [0.69802, 2.580651, 16.035696], [2.109471, 4.874721, 15.40933], [0.698157, -1.202488, 14.769599], [2.10925, 1.11818, 14.124231], [0.697198, 3.478776, 13.385942], [2.109851, 5.839042, 12.777], [0.697737, -0.281012, 12.097698], [2.108658, 2.057567, 11.43832], [0.6977, 4.437833, 10.759389], [2.110887, 6.778955, 10.099878], [0.696855, 0.659289, 9.416317], [2.105674, 3.008986, 8.806217], [0.697893, 5.374823, 8.081715], [2.110807, 7.699403, 7.44114], [0.681486, 1.602439, 6.75188], [2.109835, 3.89742, 6.16938], [3.521544, 6.223614, 17.348725], [4.932457, 0.179111, 16.88187], [3.521544, 1.941882, 18.618682], [4.93214, 4.376287, 19.031192], [3.521544, -1.666933, 19.93485], [4.933942, 0.61219, 20.57974], [3.521544, 2.996795, 21.194861], [4.933765, 5.319713, 21.780625], [3.521544, 1.193891, 0.4509], [4.934849, 3.519015, 1.04076], [3.521544, 5.912827, 1.651791], [4.950344, 8.193729, 2.283633], [3.521544, 2.137266, 3.210986], [4.934042, 4.574162, 3.597636], [3.521544, 6.302278, 5.350732], [4.931698, 0.246319, 4.856824], [3.521544, 2.582289, 16.035526], [4.933616, 4.874721, 15.40933], [3.521544, -1.202525, 14.768343], [4.933838, 1.11818, 14.124231], [3.521544, 3.477559, 13.386237], [4.933237, 5.839042, 12.777], [3.521544, -0.281386, 12.102556], [4.93443, 2.057567, 11.43832], [3.521544, 4.434984, 10.758474], [4.9322, 6.778955, 10.099878], [3.521544, 0.660207, 9.424337], [4.937413, 3.008986, 8.806217], [3.521544, 5.371688, 8.083098], [4.932281, 7.699403, 7.44114], [3.521544, 1.612994, 6.783309], [4.933252, 3.89742, 6.16938], [6.342883, 6.226122, 17.348334], [7.756972, 0.179088, 16.884674], [6.343051, 1.944689, 18.618573], [7.756972, 4.372148, 19.010541], [6.348087, -1.667499, 19.938553], [7.756972, 0.609683, 20.578457], [6.34426, 2.991891, 21.193332], [7.756972, 5.303974, 21.755907], [6.351022, 1.19474, 0.456204], [7.756972, 3.520879, 1.039514], [6.352765, 5.914822, 1.655979], [7.756972, 8.159906, 2.157496], [6.345258, 2.151921, 3.220245], [7.756972, 4.573638, 3.605718], [6.337447, 6.298367, 5.359401], [7.756972, 0.19177, 4.718808], [6.345067, 2.580651, 16.035696], [7.756972, 4.874634, 15.409394], [6.34493, -1.202488, 14.769599], [7.756972, 1.11612, 14.124331], [6.345889, 3.478776, 13.385942], [7.756972, 5.839942, 12.775349], [6.34535, -0.281012, 12.097698], [7.756972, 2.05654, 11.438305], [6.345388, 4.437833, 10.759389], [7.756972, 6.780004, 10.090212], [6.346233, 0.659289, 9.416317], [7.756972, 3.009721, 8.810464], [6.345194, 5.374823, 8.081715], [7.756972, 7.708239, 7.414736], [6.361602, 1.602439, 6.75188], [7.756972, 3.907953, 6.174537]]}}, {"cell": "Σ9(221) tilt boundary with one Si", "site": "in place of one Al, 0.1 Å from site 1, with like sites only 2.82 Å apart, 10 neighbours at 2.57–2.91 Å and the next at 3.88", "energy_from_the_grain_eV": -0.23, "k_mesh": [6, 6, 2], "energy_eV": -51972.23779531227, "stress_GPa": [[0.8684, -0.0, -0.0], [-0.0, 0.5061, -0.0429], [-0.0, -0.0429, 0.1928]], "total_site_moment_bohr_magnetons": 0.0, "start_made_by": "relaxation in the learned potential PET-OMat", "start_angstrom": {"symbols": ["Al", "Al", "Al", "Al", "Al", "Al", "Al", "Al", "Al", "Al", "Al", "Al", "Al", "Al", "Al", "Al", "Al", "Al", "Al", "Al", "Al", "Al", "Al", "Al", "Al", "Al", "Al", "Al", "Al", "Al", "Al", "Al", "Si", "Al", "Al", "Al", "Al", "Al", "Al", "Al", "Al", "Al", "Al", "Al", "Al", "Al", "Al", "Al", "Al", "Al", "Al", "Al", "Al", "Al", "Al", "Al", "Al", "Al", "Al", "Al", "Al", "Al", "Al", "Al", "Al", "Al", "Al", "Al", "Al", "Al", "Al", "Al", "Al", "Al", "Al", "Al", "Al", "Al", "Al", "Al", "Al", "Al", "Al", "Al", "Al", "Al", "Al", "Al", "Al", "Al", "Al", "Al", "Al", "Al", "Al", "Al"], "cell": [[8.470856, 0.0, 0.0], [0.0, 8.470856, 0.0], [0.0, -1.976533, 22.169873]], "positions": [[0.711134, 6.25568, 17.3509], [2.121696, 0.168904, 16.890112], [0.69712, 1.930881, 18.617028], [2.123559, 4.366371, 18.932002], [0.698756, -1.701197, 19.924086], [2.112754, 0.578329, 20.552239], [0.704506, 2.979822, 21.169429], [2.123958, 5.303404, 21.73875], [0.700059, 1.171039, 0.421966], [2.111217, 3.497002, 1.018055], [0.701682, 5.884793, 1.63627], [2.110128, 8.169016, 2.271481], [0.696803, 2.116123, 3.182114], [2.109506, 4.544796, 3.593927], [0.697919, 6.318505, 5.326021], [2.109874, 0.266675, 4.860736], [0.701138, 2.596891, 16.046686], [2.122646, 4.893284, 15.458021], [0.706225, -1.200302, 14.784493], [2.110454, 1.129623, 14.134965], [0.698884, 3.49309, 13.404226], [2.111297, 5.846938, 12.795668], [0.698198, -0.273277, 12.11828], [2.11022, 2.068729, 11.455076], [0.697157, 4.446874, 10.773353], [2.108914, 6.784679, 10.114081], [0.698153, 0.66585, 9.437885], [2.109675, 3.022252, 8.824631], [0.69751, 5.386439, 8.089262], [2.109762, 7.704426, 7.444507], [0.698164, 1.625478, 6.798417], [2.109667, 3.922174, 6.179024], [3.521544, 6.257007, 17.298955], [4.921391, 0.168904, 16.890112], [3.521544, 1.92069, 18.613727], [4.919528, 4.366371, 18.932002], [3.521544, -1.692413, 19.813222], [4.930334, 0.578329, 20.552239], [3.521544, 2.975457, 21.169414], [4.919129, 5.303404, 21.73875], [3.521544, 1.164741, 0.408932], [4.931871, 3.497002, 1.018055], [3.521544, 5.885624, 1.641271], [4.932959, 8.169016, 2.271481], [3.521544, 2.113351, 3.174922], [4.933581, 4.544796, 3.593927], [3.521544, 6.317977, 5.324263], [4.933213, 0.266675, 4.860736], [3.521544, 2.594819, 16.044666], [4.920442, 4.893284, 15.458021], [3.521544, -1.193045, 14.791398], [4.932633, 1.129623, 14.134965], [3.521544, 3.499086, 13.405782], [4.931791, 5.846938, 12.795668], [3.521544, -0.271443, 12.112784], [4.932868, 2.068729, 11.455076], [3.521544, 4.445488, 10.771769], [4.934173, 6.784679, 10.114081], [3.521544, 0.664516, 9.435829], [4.933413, 3.022252, 8.824631], [3.521544, 5.386392, 8.089484], [4.933325, 7.704426, 7.444507], [3.521544, 1.625372, 6.797079], [4.93342, 3.922174, 6.179024], [6.331953, 6.25568, 17.3509], [7.756972, 0.193654, 16.874002], [6.345967, 1.930881, 18.617028], [7.756972, 4.362309, 18.989273], [6.344331, -1.701197, 19.924086], [7.756972, 0.587845, 20.555957], [6.338581, 2.979822, 21.169429], [7.756972, 5.295535, 21.763548], [6.343028, 1.171039, 0.421966], [7.756972, 3.499051, 1.015294], [6.341406, 5.884793, 1.63627], [7.756972, 8.167634, 2.272917], [6.346284, 2.116123, 3.182114], [7.756972, 4.549193, 3.591875], [6.345168, 6.318505, 5.326021], [7.756972, 0.267139, 4.862767], [6.341949, 2.596891, 16.046686], [7.756972, 4.886278, 15.438492], [6.336862, -1.200302, 14.784493], [7.756972, 1.121709, 14.137778], [6.344203, 3.49309, 13.404226], [7.756972, 5.848684, 12.79865], [6.344889, -0.273277, 12.11828], [7.756972, 2.067346, 11.457381], [6.34593, 4.446874, 10.773353], [7.756972, 6.786477, 10.116245], [6.344934, 0.66585, 9.437885], [7.756972, 3.02251, 8.825529], [6.345577, 5.386439, 8.089262], [7.756972, 7.704863, 7.445896], [6.344923, 1.625478, 6.798417], [7.756972, 3.921571, 6.178648]]}, "relaxed_by_dft_angstrom": {"symbols": ["Al", "Al", "Al", "Al", "Al", "Al", "Al", "Al", "Al", "Al", "Al", "Al", "Al", "Al", "Al", "Al", "Al", "Al", "Al", "Al", "Al", "Al", "Al", "Al", "Al", "Al", "Al", "Al", "Al", "Al", "Al", "Al", "Si", "Al", "Al", "Al", "Al", "Al", "Al", "Al", "Al", "Al", "Al", "Al", "Al", "Al", "Al", "Al", "Al", "Al", "Al", "Al", "Al", "Al", "Al", "Al", "Al", "Al", "Al", "Al", "Al", "Al", "Al", "Al", "Al", "Al", "Al", "Al", "Al", "Al", "Al", "Al", "Al", "Al", "Al", "Al", "Al", "Al", "Al", "Al", "Al", "Al", "Al", "Al", "Al", "Al", "Al", "Al", "Al", "Al", "Al", "Al", "Al", "Al", "Al", "Al"], "cell": [[8.470856, 0.0, 0.0], [0.0, 8.470856, 0.0], [0.0, -1.976533, 22.169873]], "positions": [[0.71023, 6.249587, 17.351015], [2.111868, 0.180599, 16.87381], [0.698311, 1.915764, 18.612376], [2.111389, 4.356486, 18.96781], [0.690358, -1.690093, 19.925428], [2.113856, 0.577516, 20.555254], [0.702683, 2.984003, 21.159032], [2.118398, 5.306759, 21.743765], [0.698489, 1.170016, 0.431631], [2.110135, 3.495765, 1.011882], [0.700364, 5.88076, 1.627055], [2.109079, 8.159938, 2.273505], [0.696493, 2.116424, 3.180492], [2.109172, 4.546355, 3.591382], [0.697013, 6.32182, 5.327686], [2.109576, 0.274345, 4.859234], [0.701968, 2.597409, 16.051008], [2.123722, 4.8902, 15.457353], [0.696532, -1.196902, 14.775371], [2.108288, 1.129467, 14.133846], [0.701695, 3.495147, 13.411235], [2.111085, 5.843965, 12.798983], [0.696446, -0.274164, 12.11353], [2.108386, 2.06593, 11.455885], [0.697408, 4.447412, 10.777615], [2.108539, 6.785365, 10.114372], [0.696835, 0.666403, 9.436343], [2.109599, 3.024665, 8.828077], [0.697678, 5.385892, 8.090458], [2.109752, 7.706745, 7.443969], [0.698286, 1.627479, 6.799215], [2.109561, 3.922105, 6.179323], [3.521544, 6.291239, 17.312502], [4.931219, 0.180599, 16.87381], [3.521544, 1.921829, 18.606334], [4.931699, 4.356486, 18.96781], [3.521544, -1.69701, 19.838432], [4.929232, 0.577516, 20.555254], [3.521544, 2.973479, 21.164745], [4.924689, 5.306759, 21.743765], [3.521544, 1.159194, 0.414407], [4.932953, 3.495765, 1.011882], [3.521544, 5.878883, 1.630015], [4.934009, 8.159938, 2.273505], [3.521544, 2.111301, 3.163483], [4.933915, 4.546355, 3.591382], [3.521544, 6.319779, 5.328141], [4.933511, 0.274345, 4.859234], [3.521544, 2.583224, 16.035574], [4.919365, 4.8902, 15.457353], [3.521544, -1.186674, 14.77629], [4.934799, 1.129467, 14.133846], [3.521544, 3.493208, 13.4037], [4.932002, 5.843965, 12.798983], [3.521544, -0.275069, 12.115234], [4.934702, 2.06593, 11.455885], [3.521544, 4.446924, 10.774657], [4.934548, 6.785365, 10.114372], [3.521544, 0.666487, 9.437245], [4.933488, 3.024665, 8.828077], [3.521544, 5.386485, 8.089055], [4.933335, 7.706745, 7.443969], [3.521544, 1.627379, 6.800225], [4.933526, 3.922105, 6.179323], [6.332858, 6.249587, 17.351015], [7.756972, 0.183012, 16.878994], [6.344777, 1.915764, 18.612376], [7.756972, 4.351813, 18.958881], [6.352729, -1.690093, 19.925428], [7.756972, 0.597295, 20.569359], [6.340404, 2.984003, 21.159032], [7.756972, 5.291988, 21.751277], [6.344598, 1.170016, 0.431631], [7.756972, 3.499516, 1.020985], [6.342724, 5.88076, 1.627055], [7.756972, 8.158966, 2.274127], [6.346594, 2.116424, 3.180492], [7.756972, 4.55383, 3.593557], [6.346074, 6.32182, 5.327686], [7.756972, 0.275375, 4.860921], [6.341119, 2.597409, 16.051008], [7.756972, 4.882848, 15.437883], [6.346556, -1.196902, 14.775371], [7.756972, 1.130475, 14.141285], [6.341392, 3.495147, 13.411235], [7.756972, 5.842447, 12.79234], [6.346642, -0.274164, 12.11353], [7.756972, 2.067921, 11.458287], [6.34568, 4.447412, 10.777615], [7.756972, 6.787775, 10.112466], [6.346252, 0.666403, 9.436343], [7.756972, 3.024645, 8.828099], [6.34541, 5.385892, 8.090458], [7.756972, 7.706235, 7.442709], [6.344801, 1.627479, 6.799215], [7.756972, 3.920878, 6.178046]]}}, {"cell": "Σ9(221) tilt boundary with one Si", "site": "in place of one Al, 0.1 Å from site 9, with like sites only 2.82 Å apart, 12 neighbours at 2.72–2.97 Å and the next at 3.93", "energy_from_the_grain_eV": -0.014, "k_mesh": [6, 6, 2], "energy_eV": -51972.02473526229, "stress_GPa": [[0.7756, -0.0, -0.0], [-0.0, 0.5575, -0.0705], [-0.0, -0.0705, 0.0197]], "total_site_moment_bohr_magnetons": 0.0, "start_made_by": "relaxation in the learned potential PET-OMat", "start_angstrom": {"symbols": ["Al", "Al", "Al", "Al", "Al", "Al", "Al", "Al", "Al", "Si", "Al", "Al", "Al", "Al", "Al", "Al", "Al", "Al", "Al", "Al", "Al", "Al", "Al", "Al", "Al", "Al", "Al", "Al", "Al", "Al", "Al", "Al", "Al", "Al", "Al", "Al", "Al", "Al", "Al", "Al", "Al", "Al", "Al", "Al", "Al", "Al", "Al", "Al", "Al", "Al", "Al", "Al", "Al", "Al", "Al", "Al", "Al", "Al", "Al", "Al", "Al", "Al", "Al", "Al", "Al", "Al", "Al", "Al", "Al", "Al", "Al", "Al", "Al", "Al", "Al", "Al", "Al", "Al", "Al", "Al", "Al", "Al", "Al", "Al", "Al", "Al", "Al", "Al", "Al", "Al", "Al", "Al", "Al", "Al", "Al", "Al"], "cell": [[8.470856, 0.0, 0.0], [0.0, 8.470856, 0.0], [0.0, -1.976533, 22.169873]], "positions": [[0.697742, 6.232648, 17.352527], [2.109734, 0.182038, 16.889993], [0.695055, 1.948201, 18.618007], [2.109734, 4.374536, 19.025433], [0.698488, -1.673761, 19.940227], [2.109734, 0.612257, 20.565797], [0.701973, 2.993997, 21.191392], [2.109734, 5.315589, 21.784417], [0.712104, 1.213034, 0.448514], [2.109734, 3.517001, 0.934052], [0.706462, 5.88892, 1.648663], [2.109734, 8.185287, 2.283159], [0.698863, 2.101847, 3.184799], [2.109734, 4.495634, 3.531629], [0.701601, 6.305346, 5.303885], [2.109734, 0.252138, 4.870395], [0.698482, 2.577012, 16.03201], [2.109734, 4.874841, 15.418663], [0.698384, -1.204133, 14.770039], [2.109734, 1.115419, 14.121706], [0.698127, 3.480846, 13.389404], [2.109734, 5.838023, 12.780932], [0.697862, -0.28119, 12.10244], [2.109734, 2.058963, 11.441003], [0.698219, 4.43884, 10.761322], [2.109734, 6.778639, 10.104525], [0.697947, 0.66017, 9.424004], [2.109734, 3.020009, 8.810106], [0.699404, 5.382012, 8.078356], [2.109734, 7.699111, 7.439472], [0.699514, 1.628767, 6.787815], [2.109734, 3.926892, 6.153046], [3.521727, 6.232648, 17.352527], [4.933634, 0.180706, 16.879724], [3.524414, 1.948201, 18.618007], [4.93557, 4.380147, 19.0245], [3.520981, -1.673761, 19.940227], [4.92997, 0.613404, 20.576369], [3.517496, 2.993997, 21.191392], [4.933556, 5.321114, 21.780211], [3.507365, 1.213034, 0.448514], [4.906731, 3.514908, 1.031878], [3.513006, 5.88892, 1.648663], [4.931876, 8.170283, 2.280965], [3.520606, 2.101847, 3.184799], [4.923675, 4.533988, 3.590508], [3.517868, 6.305346, 5.303885], [4.934665, 0.26584, 4.865346], [3.520986, 2.577012, 16.03201], [4.932484, 4.874348, 15.416636], [3.521085, -1.204133, 14.770039], [4.934071, 1.116453, 14.122661], [3.521342, 3.480846, 13.389404], [4.933084, 5.838311, 12.779883], [3.521607, -0.28119, 12.10244], [4.933293, 2.058913, 11.442559], [3.52125, 4.43884, 10.761322], [4.933051, 6.779228, 10.102735], [3.521521, 0.66017, 9.424004], [4.932448, 3.017972, 8.815689], [3.520065, 5.382012, 8.078356], [4.932101, 7.69823, 7.433862], [3.519955, 1.628767, 6.787815], [4.934942, 3.922922, 6.173867], [6.345162, 6.229903, 17.349392], [7.756691, 0.180706, 16.879724], [6.345162, 1.941905, 18.621169], [7.754755, 4.380147, 19.0245], [6.345162, -1.664485, 19.932826], [7.760355, 0.613404, 20.576369], [6.345162, 2.996652, 21.192438], [7.756769, 5.321114, 21.780211], [6.345162, 1.192118, 0.443802], [7.783594, 3.514908, 1.031878], [6.345162, 5.885589, 1.655385], [7.758449, 8.170283, 2.280965], [6.345162, 2.116637, 3.183602], [7.766649, 4.533988, 3.590508], [6.345162, 6.317368, 5.304804], [7.75566, 0.26584, 4.865346], [6.345162, 2.579695, 16.037675], [7.757841, 4.874348, 15.416636], [6.345162, -1.204652, 14.768492], [7.756254, 1.116453, 14.122661], [6.345162, 3.480438, 13.390559], [7.757241, 5.838311, 12.779883], [6.345162, -0.281302, 12.102708], [7.757032, 2.058913, 11.442559], [6.345162, 4.438913, 10.762631], [7.757274, 6.779228, 10.102735], [6.345162, 0.658913, 9.425347], [7.757877, 3.017972, 8.815689], [6.345162, 5.383644, 8.081956], [7.758224, 7.69823, 7.433862], [6.345162, 1.625628, 6.796421], [7.755383, 3.922922, 6.173867]]}, "relaxed_by_dft_angstrom": {"symbols": ["Al", "Al", "Al", "Al", "Al", "Al", "Al", "Al", "Al", "Si", "Al", "Al", "Al", "Al", "Al", "Al", "Al", "Al", "Al", "Al", "Al", "Al", "Al", "Al", "Al", "Al", "Al", "Al", "Al", "Al", "Al", "Al", "Al", "Al", "Al", "Al", "Al", "Al", "Al", "Al", "Al", "Al", "Al", "Al", "Al", "Al", "Al", "Al", "Al", "Al", "Al", "Al", "Al", "Al", "Al", "Al", "Al", "Al", "Al", "Al", "Al", "Al", "Al", "Al", "Al", "Al", "Al", "Al", "Al", "Al", "Al", "Al", "Al", "Al", "Al", "Al", "Al", "Al", "Al", "Al", "Al", "Al", "Al", "Al", "Al", "Al", "Al", "Al", "Al", "Al", "Al", "Al", "Al", "Al", "Al", "Al"], "cell": [[8.470856, 0.0, 0.0], [0.0, 8.470856, 0.0], [0.0, -1.976533, 22.169873]], "positions": [[0.696063, 6.230304, 17.348364], [2.109734, 0.179831, 16.885053], [0.699969, 1.950165, 18.615688], [2.109734, 4.382175, 19.022989], [0.699267, -1.670814, 19.935022], [2.109734, 0.612058, 20.57448], [0.70054, 2.992398, 21.187508], [2.109734, 5.316997, 21.773537], [0.705616, 1.196477, 0.446287], [2.109734, 3.5004, 0.969358], [0.702515, 5.887847, 1.635719], [2.109734, 8.17133, 2.281928], [0.700478, 2.111889, 3.190645], [2.109734, 4.520744, 3.551683], [0.701698, 6.30773, 5.32508], [2.109734, 0.2546, 4.865097], [0.6968, 2.580577, 16.031368], [2.109734, 4.875319, 15.412975], [0.698422, -1.200911, 14.770278], [2.109734, 1.116121, 14.123887], [0.698123, 3.481291, 13.387521], [2.109734, 5.841025, 12.778099], [0.697827, -0.281876, 12.102963], [2.109734, 2.058102, 11.442533], [0.69793, 4.440805, 10.762034], [2.109734, 6.778522, 10.101251], [0.697632, 0.658173, 9.425913], [2.109734, 3.020015, 8.813684], [0.697593, 5.379904, 8.077875], [2.109734, 7.698304, 7.437799], [0.699482, 1.622616, 6.791239], [2.109734, 3.917992, 6.159436], [3.523405, 6.230304, 17.348364], [4.933619, 0.181879, 16.885087], [3.5195, 1.950165, 18.615688], [4.931979, 4.381813, 19.030437], [3.520201, -1.670814, 19.935022], [4.931785, 0.607348, 20.566525], [3.518928, 2.992398, 21.187508], [4.930433, 5.320756, 21.779332], [3.513852, 1.196477, 0.446287], [4.920988, 3.50739, 1.027994], [3.516954, 5.887847, 1.635719], [4.930582, 8.169351, 2.278688], [3.518991, 2.111889, 3.190645], [4.927179, 4.548551, 3.588437], [3.517771, 6.30773, 5.32508], [4.932335, 0.267673, 4.860245], [3.522669, 2.580577, 16.031368], [4.934119, 4.877186, 15.412988], [3.521046, -1.200911, 14.770278], [4.933114, 1.117282, 14.125053], [3.521345, 3.481291, 13.387521], [4.933438, 5.840368, 12.779315], [3.521642, -0.281876, 12.102963], [4.934088, 2.058303, 11.441915], [3.521538, 4.440805, 10.762034], [4.933373, 6.779331, 10.099835], [3.521837, 0.658173, 9.425913], [4.934357, 3.019472, 8.816946], [3.521875, 5.379904, 8.077875], [4.932299, 7.698955, 7.434491], [3.519987, 1.622616, 6.791239], [4.935773, 3.913922, 6.170804], [6.345162, 6.231012, 17.349426], [7.756705, 0.181879, 16.885087], [6.345162, 1.954412, 18.614754], [7.758345, 4.381813, 19.030437], [6.345162, -1.671381, 19.934336], [7.758539, 0.607348, 20.566525], [6.345162, 2.993593, 21.189895], [7.759891, 5.320756, 21.779332], [6.345162, 1.187176, 0.441267], [7.769336, 3.50739, 1.027994], [6.345162, 5.892468, 1.645582], [7.759742, 8.169351, 2.278688], [6.345162, 2.12017, 3.194832], [7.763146, 4.548551, 3.588437], [6.345162, 6.319857, 5.323604], [7.75799, 0.267673, 4.860245], [6.345162, 2.582841, 16.032537], [7.756206, 4.877186, 15.412988], [6.345162, -1.200907, 14.770953], [7.757211, 1.117282, 14.125053], [6.345162, 3.479464, 13.387064], [7.756887, 5.840368, 12.779315], [6.345162, -0.282421, 12.102998], [7.756236, 2.058303, 11.441915], [6.345162, 4.441311, 10.763141], [7.756952, 6.779331, 10.099835], [6.345162, 0.658463, 9.424011], [7.755968, 3.019472, 8.816946], [6.345162, 5.38092, 8.079744], [7.758026, 7.698955, 7.434491], [6.345162, 1.619162, 6.794011], [7.754552, 3.913922, 6.170804]]}}, {"cell": "Σ9(221) tilt boundary with one Si", "site": "interstitial, with the grains slid, 8 neighbours at 2.47–2.84 Å and the next at 3.62", "energy_from_the_grain_eV": 0.087, "k_mesh": [6, 6, 2], "energy_eV": -52512.289037839124, "stress_GPa": [[-0.0687, -0.0, -0.0], [-0.0, -0.701, -0.0713], [-0.0, -0.0713, -1.1165]], "total_site_moment_bohr_magnetons": 0.0, "start_made_by": "relaxation in the learned potential PET-OMat", "start_angstrom": {"symbols": ["Al", "Al", "Al", "Al", "Al", "Al", "Al", "Al", "Al", "Al", "Al", "Al", "Al", "Al", "Al", "Al", "Al", "Al", "Al", "Al", "Al", "Al", "Al", "Al", "Al", "Al", "Al", "Al", "Al", "Al", "Al", "Al", "Al", "Al", "Al", "Al", "Al", "Al", "Al", "Al", "Al", "Al", "Al", "Al", "Al", "Al", "Al", "Al", "Al", "Al", "Al", "Al", "Al", "Al", "Al", "Al", "Al", "Al", "Al", "Al", "Al", "Al", "Al", "Al", "Al", "Al", "Al", "Al", "Al", "Al", "Al", "Al", "Al", "Al", "Al", "Al", "Al", "Al", "Al", "Al", "Al", "Al", "Al", "Al", "Al", "Al", "Al", "Al", "Al", "Al", "Al", "Al", "Al", "Al", "Al", "Al", "Si"], "cell": [[8.470856, 0.0, 0.0], [0.0, 8.470856, 0.0], [0.0, -1.976533, 22.169873]], "positions": [[0.704293, 6.207841, 17.176905], [2.118725, 0.194724, 17.423515], [0.702013, 2.595594, 18.45844], [2.104789, 4.871308, 19.187327], [0.724455, -1.147243, 19.635124], [2.119397, 1.161734, 20.286101], [0.693914, 3.480952, 21.185885], [2.10808, 5.824875, 21.821358], [0.730842, 1.681989, 0.071933], [2.0973, 3.950192, 0.886997], [1.070899, 6.86673, 2.844077], [2.151706, 9.19947, 2.180141], [0.668222, 2.25384, 3.94738], [2.153365, 4.538707, 3.497065], [0.70943, 5.977692, 5.48391], [2.134778, -0.110442, 4.831247], [0.698414, 2.103297, 15.892173], [2.110599, 4.528164, 15.451758], [0.696269, -1.535905, 14.626715], [2.110823, 0.74067, 13.986457], [0.6974, 3.154931, 13.353304], [2.109859, 5.473107, 12.72341], [0.697581, -0.635023, 11.976026], [2.107448, 1.732465, 11.380244], [0.696228, 4.074527, 10.711066], [2.109344, 6.413083, 10.051795], [0.694302, 0.332238, 9.371195], [2.103587, 2.67044, 8.722416], [0.691696, 5.019584, 8.072361], [2.105464, 7.387383, 7.435821], [0.684667, 1.262945, 6.705783], [2.101097, 3.604666, 6.102835], [3.521073, 6.205416, 17.20393], [4.923422, 0.194724, 17.423515], [3.521073, 2.617668, 18.45966], [4.937358, 4.871308, 19.187327], [3.521073, -1.207693, 19.728633], [4.92275, 1.161734, 20.286101], [3.521073, 3.496573, 21.207528], [4.934067, 5.824875, 21.821358], [3.521073, 1.753672, 0.074712], [4.944847, 3.950192, 0.886997], [3.521073, 6.390987, 1.718276], [4.890441, 9.19947, 2.180141], [3.521073, 2.214934, 4.053016], [4.888782, 4.538707, 3.497065], [3.521073, 6.013891, 5.445191], [4.907369, -0.110442, 4.831247], [3.521073, 2.109738, 15.892385], [4.931548, 4.528164, 15.451758], [3.521073, -1.539218, 14.640808], [4.931324, 0.74067, 13.986457], [3.521073, 3.155287, 13.349878], [4.932288, 5.473107, 12.72341], [3.521073, -0.640123, 11.983496], [4.934699, 1.732465, 11.380244], [3.521073, 4.072957, 10.708226], [4.932803, 6.413083, 10.051795], [3.521073, 0.330555, 9.394951], [4.93856, 2.67044, 8.722416], [3.521073, 5.028672, 8.059288], [4.936683, 7.387383, 7.435821], [3.521073, 1.278976, 6.780569], [4.94105, 3.604666, 6.102835], [6.337854, 6.207841, 17.176905], [7.756501, 0.189834, 17.415241], [6.340134, 2.595594, 18.45844], [7.756501, 4.841867, 19.113757], [6.317692, -1.147243, 19.635124], [7.756501, 1.161101, 20.301443], [6.348233, 3.480952, 21.185885], [7.756501, 5.958839, 21.556348], [6.311305, 1.681989, 0.071933], [7.756501, 3.778577, 0.897854], [5.971248, 6.86673, 2.844077], [7.756501, 8.999635, 2.116229], [6.373925, 2.25384, 3.94738], [7.756501, 4.676827, 3.444718], [6.332717, 5.977692, 5.48391], [7.756501, -0.190446, 4.736244], [6.343733, 2.103297, 15.892173], [7.756501, 4.524726, 15.450897], [6.345878, -1.535905, 14.626715], [7.756501, 0.742669, 13.98249], [6.344747, 3.154931, 13.353304], [7.756501, 5.473615, 12.71973], [6.344566, -0.635023, 11.976026], [7.756501, 1.734602, 11.376603], [6.345919, 4.074527, 10.711066], [7.756501, 6.420448, 10.048797], [6.347845, 0.332238, 9.371195], [7.756501, 2.667568, 8.709435], [6.350451, 5.019584, 8.072361], [7.756501, 7.386526, 7.404715], [6.35748, 1.262945, 6.705783], [7.756501, 3.606382, 6.060681], [7.756501, 6.280914, 1.25656]]}, "relaxed_by_dft_angstrom": {"symbols": ["Al", "Al", "Al", "Al", "Al", "Al", "Al", "Al", "Al", "Al", "Al", "Al", "Al", "Al", "Al", "Al", "Al", "Al", "Al", "Al", "Al", "Al", "Al", "Al", "Al", "Al", "Al", "Al", "Al", "Al", "Al", "Al", "Al", "Al", "Al", "Al", "Al", "Al", "Al", "Al", "Al", "Al", "Al", "Al", "Al", "Al", "Al", "Al", "Al", "Al", "Al", "Al", "Al", "Al", "Al", "Al", "Al", "Al", "Al", "Al", "Al", "Al", "Al", "Al", "Al", "Al", "Al", "Al", "Al", "Al", "Al", "Al", "Al", "Al", "Al", "Al", "Al", "Al", "Al", "Al", "Al", "Al", "Al", "Al", "Al", "Al", "Al", "Al", "Al", "Al", "Al", "Al", "Al", "Al", "Al", "Al", "Si"], "cell": [[8.470856, 0.0, 0.0], [0.0, 8.470856, 0.0], [0.0, -1.976533, 22.169873]], "positions": [[0.703009, 6.18888, 17.166312], [2.113387, 0.186368, 17.462991], [0.701961, 2.610914, 18.48042], [2.107633, 4.888088, 19.15533], [0.715259, -1.154641, 19.626395], [2.115298, 1.14519, 20.279365], [0.691234, 3.484248, 21.199123], [2.115033, 5.833701, 21.776342], [0.725291, 1.685364, 0.079126], [2.109143, 3.946496, 0.862491], [1.070345, 6.874288, 2.871057], [2.155373, 9.182513, 2.172848], [0.674964, 2.219919, 3.999086], [2.149641, 4.499965, 3.478934], [0.707858, 5.962941, 5.435781], [2.131817, -0.113498, 4.839142], [0.69791, 2.12095, 15.904116], [2.111047, 4.521789, 15.422998], [0.695873, -1.513949, 14.64049], [2.109235, 0.760972, 14.004517], [0.695406, 3.154583, 13.342564], [2.10943, 5.489581, 12.725455], [0.697882, -0.626094, 11.993709], [2.107619, 1.72537, 11.37606], [0.695231, 4.089747, 10.714894], [2.11029, 6.425673, 10.053623], [0.694544, 0.326515, 9.370626], [2.105061, 2.678149, 8.740168], [0.691914, 5.021482, 8.066989], [2.108126, 7.376542, 7.4312], [0.688787, 1.273808, 6.718422], [2.101767, 3.605602, 6.095956], [3.521073, 6.193721, 17.191748], [4.92876, 0.186368, 17.462991], [3.521073, 2.624249, 18.481008], [4.934514, 4.888088, 19.15533], [3.521073, -1.196418, 19.700108], [4.926849, 1.14519, 20.279365], [3.521073, 3.488016, 21.202283], [4.927114, 5.833701, 21.776342], [3.521073, 1.751688, 0.076459], [4.933004, 3.946496, 0.862491], [3.521073, 6.420532, 1.710334], [4.886774, 9.182513, 2.172848], [3.521073, 2.186533, 4.086345], [4.892506, 4.499965, 3.478934], [3.521073, 5.998844, 5.383131], [4.910329, -0.113498, 4.839142], [3.521073, 2.125127, 15.903937], [4.931099, 4.521789, 15.422998], [3.521073, -1.516712, 14.653489], [4.932911, 0.760972, 14.004517], [3.521073, 3.152831, 13.337626], [4.932717, 5.489581, 12.725455], [3.521073, -0.63368, 12.001627], [4.934528, 1.72537, 11.37606], [3.521073, 4.089366, 10.709336], [4.931857, 6.425673, 10.053623], [3.521073, 0.323229, 9.392749], [4.937085, 2.678149, 8.740168], [3.521073, 5.03132, 8.048921], [4.934021, 7.376542, 7.4312], [3.521073, 1.288693, 6.779468], [4.940379, 3.605602, 6.095956], [6.339137, 6.18888, 17.166312], [7.756501, 0.176613, 17.452324], [6.340186, 2.610914, 18.48042], [7.756501, 4.859, 19.096433], [6.326887, -1.154641, 19.626395], [7.756501, 1.146542, 20.291142], [6.350913, 3.484248, 21.199123], [7.756501, 5.94665, 21.559756], [6.316856, 1.685364, 0.079126], [7.756501, 3.785526, 0.873664], [5.971802, 6.874288, 2.871057], [7.756501, 8.994423, 2.118447], [6.367183, 2.219919, 3.999086], [7.756501, 4.62092, 3.432592], [6.334289, 5.962941, 5.435781], [7.756501, -0.188329, 4.750987], [6.344237, 2.12095, 15.904116], [7.756501, 4.516505, 15.425426], [6.346274, -1.513949, 14.64049], [7.756501, 0.763964, 14.001349], [6.34674, 3.154583, 13.342564], [7.756501, 5.489449, 12.724326], [6.344264, -0.626094, 11.993709], [7.756501, 1.727865, 11.374168], [6.346916, 4.089747, 10.714894], [7.756501, 6.431638, 10.052576], [6.347603, 0.326515, 9.370626], [7.756501, 2.674785, 8.729664], [6.350233, 5.021482, 8.066989], [7.756501, 7.376209, 7.407394], [6.353359, 1.273808, 6.718422], [7.756501, 3.607257, 6.060221], [7.756501, 6.285779, 1.271721]]}}, {"cell": "clean Σ5(100) twist boundary", "dft_version": "0.2.0", "k_mesh": [6, 6, 3], "energy_eV": -54036.166328164334, "stress_GPa": [[-0.0822, -0.0, -0.0], [-0.0, -0.0822, -0.0], [-0.0, -0.0, 0.0607]], "total_site_moment_bohr_magnetons": 0.0, "start_made_by": "relaxation in the learned potential PET-OMat", "start_angstrom": {"symbols": ["Al", "Al", "Al", "Al", "Al", "Al", "Al", "Al", "Al", "Al", "Al", "Al", "Al", "Al", "Al", "Al", "Al", "Al", "Al", "Al", "Al", "Al", "Al", "Al", "Al", "Al", "Al", "Al", "Al", "Al", "Al", "Al", "Al", "Al", "Al", "Al", "Al", "Al", "Al", "Al", "Al", "Al", "Al", "Al", "Al", "Al", "Al", "Al", "Al", "Al", "Al", "Al", "Al", "Al", "Al", "Al", "Al", "Al", "Al", "Al", "Al", "Al", "Al", "Al", "Al", "Al", "Al", "Al", "Al", "Al", "Al", "Al", "Al", "Al", "Al", "Al", "Al", "Al", "Al", "Al", "Al", "Al", "Al", "Al", "Al", "Al", "Al", "Al", "Al", "Al", "Al", "Al", "Al", "Al", "Al", "Al", "Al", "Al", "Al", "Al"], "cell": [[8.470856, -2.823619, 0.0], [2.823619, 8.470856, 0.0], [0.0, 0.0, 20.58118]], "positions": [[8.517348, 2.844556, 16.66995], [2.781932, 2.82742, 16.66995], [2.834589, 5.615518, 16.66995], [8.473259, -2.81125, 16.311256], [8.464691, 0.056458, 16.66995], [9.920621, 4.264508, 18.564726], [4.254542, 4.212245, 18.564726], [7.044739, 1.459731, 18.564726], [1.37866, 1.407468, 18.564726], [9.885069, 1.424179, 18.669781], [8.473259, -2.81125, 0.010575], [8.441166, 0.01329, 0.010575], [8.47418, 2.868081, 0.010575], [2.8251, 2.803895, 0.010575], [2.858114, 5.658686, 0.010575], [1.37866, 1.407468, 2.037605], [9.885069, 1.424179, 1.93255], [9.920621, 4.264508, 2.037605], [4.254542, 4.212245, 2.037605], [7.044739, 1.459731, 2.037605], [2.781932, 2.82742, 3.932381], [2.834589, 5.615518, 3.932381], [5.64964, 2.835988, 4.291075], [8.464691, 0.056458, 3.932381], [8.517348, 2.844556, 3.932381], [3.141691, 6.536823, 14.222971], [8.15759, -0.864847, 14.222971], [7.596043, 3.151658, 14.222971], [9.885069, 1.424179, 14.581665], [3.703238, 2.520319, 14.222971], [7.943236, 1.160232, 12.328196], [1.678159, 2.305965, 12.328196], [9.621122, 3.366012, 12.328196], [3.356045, 4.511744, 12.328196], [5.64964, 2.835988, 12.22314], [9.885069, 1.424179, 10.301166], [3.654588, 2.527399, 10.301166], [3.13461, 6.488174, 10.301166], [8.16467, -0.816198, 10.301166], [7.644692, 3.144577, 10.301166], [3.356045, 4.511744, 8.274135], [8.473259, -2.81125, 8.379191], [7.943236, 1.160232, 8.274135], [1.678159, 2.305965, 8.274135], [9.621122, 3.366012, 8.274135], [8.15759, -0.864847, 6.37936], [7.596043, 3.151658, 6.37936], [9.885069, 1.424179, 6.020666], [3.703238, 2.520319, 6.37936], [3.141691, 6.536823, 6.37936], [2.870111, 0.020937, 16.66995], [8.42917, 5.651039, 16.66995], [5.658208, -0.03172, 16.66995], [5.64964, 2.835988, 16.311256], [5.641073, 5.703696, 16.66995], [4.273384, 1.44089, 18.564726], [7.078161, -1.434993, 18.564726], [4.22112, 7.106969, 18.564726], [7.025897, 4.231086, 18.564726], [4.237831, -1.39944, 18.669781], [5.64964, 2.835988, 0.010575], [5.617548, 5.660528, 0.010575], [2.826943, 0.044462, 0.010575], [8.472338, 5.627514, 0.010575], [5.681733, 0.011448, 0.010575], [7.025897, 4.231086, 2.037605], [4.237831, -1.39944, 1.93255], [4.273384, 1.44089, 2.037605], [7.078161, -1.434993, 2.037605], [4.22112, 7.106969, 2.037605], [8.42917, 5.651039, 3.932381], [5.658208, -0.03172, 3.932381], [0.002403, 0.012369, 4.291075], [5.641073, 5.703696, 3.932381], [2.870111, 0.020937, 3.932381], [5.96531, 0.889586, 14.222971], [5.333971, 4.782391, 14.222971], [1.948805, 0.328039, 14.222971], [4.237831, -1.39944, 14.581665], [9.350475, 5.343937, 14.222971], [5.119617, 6.80747, 12.328196], [7.325396, 5.129583, 12.328196], [3.973885, 0.542393, 12.328196], [6.179664, -1.135494, 12.328196], [0.002403, 0.012369, 12.22314], [4.237831, -1.39944, 10.301166], [9.301826, 5.351018, 10.301166], [5.958229, 0.840936, 10.301166], [5.341052, 4.83104, 10.301166], [1.997455, 0.320958, 10.301166], [6.179664, -1.135494, 8.274135], [5.64964, 2.835988, 8.379191], [5.119617, 6.80747, 8.274135], [7.325396, 5.129583, 8.274135], [3.973885, 0.542393, 8.274135], [5.333971, 4.782391, 6.37936], [1.948805, 0.328039, 6.37936], [4.237831, -1.39944, 6.020666], [9.350475, 5.343937, 6.37936], [5.96531, 0.889586, 6.37936]]}, "relaxed_by_dft_angstrom": {"symbols": ["Al", "Al", "Al", "Al", "Al", "Al", "Al", "Al", "Al", "Al", "Al", "Al", "Al", "Al", "Al", "Al", "Al", "Al", "Al", "Al", "Al", "Al", "Al", "Al", "Al", "Al", "Al", "Al", "Al", "Al", "Al", "Al", "Al", "Al", "Al", "Al", "Al", "Al", "Al", "Al", "Al", "Al", "Al", "Al", "Al", "Al", "Al", "Al", "Al", "Al", "Al", "Al", "Al", "Al", "Al", "Al", "Al", "Al", "Al", "Al", "Al", "Al", "Al", "Al", "Al", "Al", "Al", "Al", "Al", "Al", "Al", "Al", "Al", "Al", "Al", "Al", "Al", "Al", "Al", "Al", "Al", "Al", "Al", "Al", "Al", "Al", "Al", "Al", "Al", "Al", "Al", "Al", "Al", "Al", "Al", "Al", "Al", "Al", "Al", "Al"], "cell": [[8.470856, -2.823619, 0.0], [2.823619, 8.470856, 0.0], [0.0, 0.0, 20.58118]], "positions": [[8.516892, 2.835387, 16.662314], [2.782389, 2.836589, 16.662314], [2.825421, 5.615974, 16.662314], [8.473259, -2.811249, 16.359196], [8.47386, 0.056002, 16.662314], [9.909725, 4.260943, 18.573908], [4.250977, 4.223141, 18.573908], [7.048304, 1.448835, 18.573908], [1.389556, 1.411033, 18.573908], [9.885068, 1.424179, 18.658242], [8.473259, -2.811249, 0.010576], [8.453695, 0.012795, 0.010576], [8.473685, 2.855552, 0.010576], [2.825596, 2.816424, 0.010576], [2.845586, 5.659181, 0.010576], [1.389556, 1.411033, 2.028423], [9.885068, 1.424179, 1.944089], [9.909725, 4.260943, 2.028423], [4.250977, 4.223141, 2.028423], [7.048304, 1.448835, 2.028423], [2.782389, 2.836589, 3.940017], [2.825421, 5.615974, 3.940017], [5.64964, 2.835988, 4.243135], [8.47386, 0.056002, 3.940017], [8.516892, 2.835387, 3.940017], [3.134082, 6.541959, 14.230607], [8.165199, -0.869983, 14.230607], [7.590907, 3.144048, 14.230607], [9.885068, 1.424179, 14.533725], [3.708374, 2.527928, 14.230607], [7.933846, 1.153654, 12.319013], [1.684737, 2.296575, 12.319013], [9.614544, 3.375401, 12.319013], [3.365435, 4.518322, 12.319013], [5.64964, 2.835988, 12.234679], [9.885068, 1.424179, 10.301166], [3.66171, 2.53772, 10.301166], [3.12429, 6.495295, 10.301166], [8.174991, -0.823319, 10.301166], [7.637571, 3.134256, 10.301166], [3.365435, 4.518322, 8.283318], [8.473259, -2.811249, 8.367652], [7.933846, 1.153654, 8.283318], [1.684737, 2.296575, 8.283318], [9.614544, 3.375401, 8.283318], [8.165199, -0.869983, 6.371724], [7.590907, 3.144048, 6.371724], [9.885068, 1.424179, 6.068606], [3.708374, 2.527928, 6.371724], [3.134082, 6.541959, 6.371724], [2.869654, 0.011768, 16.662314], [8.429627, 5.660208, 16.662314], [5.649039, -0.031263, 16.662314], [5.64964, 2.835988, 16.359196], [5.650242, 5.703239, 16.662314], [4.262487, 1.437325, 18.573908], [7.074596, -1.424096, 18.573908], [4.224685, 7.096072, 18.573908], [7.036793, 4.234651, 18.573908], [4.237831, -1.39944, 18.658242], [5.64964, 2.835988, 0.010576], [5.630077, 5.660033, 0.010576], [2.826447, 0.031933, 0.010576], [8.472833, 5.640043, 0.010576], [5.669204, 0.011943, 0.010576], [7.036793, 4.234651, 2.028423], [4.237831, -1.39944, 1.944089], [4.262487, 1.437325, 2.028423], [7.074596, -1.424096, 2.028423], [4.224685, 7.096072, 2.028423], [8.429627, 5.660208, 3.940017], [5.649039, -0.031263, 3.940017], [0.002403, 0.01237, 4.243135], [5.650242, 5.703239, 3.940017], [2.869654, 0.011768, 3.940017], [5.957701, 0.894722, 14.230607], [5.34158, 4.777254, 14.230607], [1.943669, 0.32043, 14.230607], [4.237831, -1.39944, 14.533725], [9.355611, 5.351546, 14.230607], [5.110227, 6.800892, 12.319013], [7.331974, 5.120194, 12.319013], [3.967307, 0.551783, 12.319013], [6.189053, -1.128916, 12.319013], [0.002403, 0.01237, 12.234679], [4.237831, -1.39944, 10.301166], [9.308947, 5.361338, 10.301166], [5.947909, 0.848057, 10.301166], [5.351372, 4.823919, 10.301166], [1.990334, 0.310638, 10.301166], [6.189053, -1.128916, 8.283318], [5.64964, 2.835988, 8.367652], [5.110227, 6.800892, 8.283318], [7.331974, 5.120194, 8.283318], [3.967307, 0.551783, 8.283318], [5.34158, 4.777254, 6.371724], [1.943669, 0.32043, 6.371724], [4.237831, -1.39944, 6.068606], [9.355611, 5.351546, 6.371724], [5.957701, 0.894722, 6.371724]]}}, {"cell": "Σ5(100) twist boundary with one Si", "site": "in place of one Al, 0.1 Å from site 1, with like sites only 2.62 Å apart, 10 neighbours at 2.57–3.01 Å and the next at 3.74", "energy_from_the_grain_eV": -0.27, "k_mesh": [6, 6, 3], "energy_eV": -54134.49531151868, "stress_GPa": [[0.088, 0.0075, -0.0891], [0.0075, 0.0951, 0.1006], [-0.0891, 0.1006, 0.1885]], "total_site_moment_bohr_magnetons": 0.0, "start_made_by": "relaxation in the learned potential PET-OMat", "start_angstrom": {"symbols": ["Al", "Al", "Al", "Al", "Al", "Al", "Al", "Al", "Al", "Al", "Al", "Al", "Al", "Al", "Al", "Al", "Al", "Al", "Al", "Al", "Al", "Al", "Al", "Al", "Al", "Al", "Al", "Al", "Al", "Al", "Al", "Al", "Al", "Al", "Al", "Al", "Al", "Al", "Al", "Al", "Al", "Al", "Al", "Al", "Al", "Al", "Si", "Al", "Al", "Al", "Al", "Al", "Al", "Al", "Al", "Al", "Al", "Al", "Al", "Al", "Al", "Al", "Al", "Al", "Al", "Al", "Al", "Al", "Al", "Al", "Al", "Al", "Al", "Al", "Al", "Al", "Al", "Al", "Al", "Al", "Al", "Al", "Al", "Al", "Al", "Al", "Al", "Al", "Al", "Al", "Al", "Al", "Al", "Al", "Al", "Al", "Al", "Al", "Al", "Al"], "cell": [[8.470856, -2.823619, 0.0], [2.823619, 8.470856, 0.0], [0.0, 0.0, 20.58118]], "positions": [[8.506777, 2.852746, 16.665974], [2.772961, 2.85448, 16.668436], [2.807826, 5.63245, 16.673347], [8.47071, -2.800369, 16.361273], [8.45836, 0.071566, 16.661072], [9.891985, 4.279888, 18.583708], [4.235096, 4.242191, 18.581828], [7.033862, 1.468719, 18.580261], [1.373481, 1.431268, 18.579821], [9.865111, 1.442704, 18.666246], [8.453007, -2.794854, 0.020572], [8.434024, 0.033482, 0.018835], [8.450363, 2.876451, 0.026438], [2.801244, 2.841136, 0.024265], [2.823296, 5.679451, 0.019034], [1.367564, 1.435221, 2.041964], [9.849048, 1.452064, 1.963756], [9.875117, 4.278329, 2.043469], [4.224569, 4.251619, 2.03408], [7.035002, 1.481853, 2.055229], [2.757739, 2.857438, 3.947393], [2.773946, 5.636974, 3.940426], [5.619969, 2.854342, 4.221893], [8.448499, 0.094503, 3.968917], [8.46891, 2.884312, 4.054677], [3.149384, 6.532216, 14.235937], [8.181795, -0.876865, 14.229869], [7.601835, 3.134732, 14.224789], [9.892565, 1.425498, 14.533568], [3.71797, 2.519889, 14.240234], [7.950725, 1.143994, 12.313396], [1.702064, 2.287585, 12.317782], [9.631631, 3.367504, 12.317234], [3.384073, 4.50775, 12.320086], [5.6659, 2.821552, 12.234074], [9.911322, 1.414021, 10.296176], [3.680213, 2.519473, 10.302522], [3.147279, 6.4807, 10.299752], [8.199622, -0.839881, 10.298958], [7.660031, 3.116992, 10.296764], [3.400078, 4.500102, 8.274746], [8.483833, -2.827216, 8.361597], [7.961603, 1.147072, 8.27989], [1.719098, 2.282068, 8.283925], [9.632554, 3.360305, 8.274618], [8.190899, -0.886968, 6.381463], [7.617153, 3.115566, 6.450153], [9.894224, 1.417819, 6.09568], [3.742725, 2.507977, 6.357786], [3.161202, 6.516546, 6.367323], [2.860469, 0.029079, 16.666515], [8.420379, 5.677074, 16.666952], [5.633053, -0.015055, 16.673533], [5.648041, 2.846507, 16.361223], [5.633961, 5.717835, 16.661363], [4.246552, 1.458279, 18.583231], [7.060012, -1.405486, 18.581223], [4.209004, 7.115873, 18.578206], [7.021749, 4.25349, 18.579403], [4.220575, -1.381894, 18.664855], [5.63338, 2.858171, 0.020623], [5.611489, 5.678847, 0.017173], [2.803237, 0.053632, 0.016104], [8.452222, 5.660973, 0.020098], [5.651077, 0.03555, 0.021461], [7.01706, 4.254563, 2.056675], [4.207878, -1.381253, 1.947629], [4.23787, 1.4607, 2.02988], [7.060393, -1.39567, 2.033992], [4.199937, 7.117414, 2.037764], [8.414421, 5.704431, 3.932591], [5.62129, -0.005577, 3.935643], [0.000325, 0.029755, 4.243788], [5.6131, 5.718729, 3.961639], [2.856224, 0.027646, 3.950392], [5.97417, 0.885654, 14.235542], [5.359832, 4.770044, 14.228923], [1.953092, 0.311788, 14.226057], [4.246021, -1.397327, 14.534626], [9.364507, 5.343219, 14.237857], [5.127213, 6.791166, 12.31745], [7.350255, 5.110013, 12.315047], [3.984441, 0.542898, 12.319938], [6.207, -1.139225, 12.320027], [0.017758, 0.000595, 12.234575], [4.257666, -1.410093, 10.29921], [9.329335, 5.350852, 10.297987], [5.968509, 0.826924, 10.298705], [5.373659, 4.806492, 10.30322], [2.011063, 0.293022, 10.292729], [6.211568, -1.142258, 8.263803], [5.671599, 2.81138, 8.372819], [5.130343, 6.770607, 8.281801], [7.363768, 5.093514, 8.284396], [4.002667, 0.528746, 8.267694], [5.417669, 4.721921, 6.369498], [1.960288, 0.297379, 6.388592], [4.258242, -1.411567, 6.077547], [9.34976, 5.298479, 6.343156], [6.027857, 0.926293, 6.340471]]}, "relaxed_by_dft_angstrom": {"symbols": ["Al", "Al", "Al", "Al", "Al", "Al", "Al", "Al", "Al", "Al", "Al", "Al", "Al", "Al", "Al", "Al", "Al", "Al", "Al", "Al", "Al", "Al", "Al", "Al", "Al", "Al", "Al", "Al", "Al", "Al", "Al", "Al", "Al", "Al", "Al", "Al", "Al", "Al", "Al", "Al", "Al", "Al", "Al", "Al", "Al", "Al", "Si", "Al", "Al", "Al", "Al", "Al", "Al", "Al", "Al", "Al", "Al", "Al", "Al", "Al", "Al", "Al", "Al", "Al", "Al", "Al", "Al", "Al", "Al", "Al", "Al", "Al", "Al", "Al", "Al", "Al", "Al", "Al", "Al", "Al", "Al", "Al", "Al", "Al", "Al", "Al", "Al", "Al", "Al", "Al", "Al", "Al", "Al", "Al", "Al", "Al", "Al", "Al", "Al", "Al"], "cell": [[8.470856, -2.823619, 0.0], [2.823619, 8.470856, 0.0], [0.0, 0.0, 20.58118]], "positions": [[8.505983, 2.852523, 16.666726], [2.770716, 2.85107, 16.665047], [2.810169, 5.631459, 16.669955], [8.468774, -2.798102, 16.364326], [8.456745, 0.073449, 16.660361], [9.893776, 4.281042, 18.580142], [4.233526, 4.241207, 18.58057], [7.031108, 1.467814, 18.578709], [1.371328, 1.430637, 18.578479], [9.86599, 1.44143, 18.663972], [8.448886, -2.791342, 0.018333], [8.433487, 0.037946, 0.019226], [8.451489, 2.880535, 0.021347], [2.803447, 2.842604, 0.022623], [2.819855, 5.679579, 0.020922], [1.364925, 1.436937, 2.036308], [9.850037, 1.454945, 1.965999], [9.876954, 4.281113, 2.045696], [4.227687, 4.248016, 2.03725], [7.035808, 1.486658, 2.053617], [2.758178, 2.84984, 3.945918], [2.778163, 5.634753, 3.942033], [5.617236, 2.861824, 4.241644], [8.447695, 0.09554, 3.961778], [8.474834, 2.897736, 4.051418], [3.153578, 6.534918, 14.234021], [8.183015, -0.878099, 14.230471], [7.603119, 3.134529, 14.226572], [9.895844, 1.42237, 14.533529], [3.720812, 2.516109, 14.237478], [7.953771, 1.139224, 12.319066], [1.702135, 2.285736, 12.316971], [9.635162, 3.364261, 12.320979], [3.382403, 4.506822, 12.320471], [5.663837, 2.821819, 12.234268], [9.908855, 1.4107, 10.296935], [3.680238, 2.522644, 10.29766], [3.144618, 6.481255, 10.29529], [8.195376, -0.839548, 10.296923], [7.660131, 3.119173, 10.312824], [3.400007, 4.504187, 8.273607], [8.484876, -2.831101, 8.355373], [7.957288, 1.132955, 8.298525], [1.707917, 2.286903, 8.278632], [9.638687, 3.35074, 8.288479], [8.175329, -0.898465, 6.373836], [7.623857, 3.083902, 6.469345], [9.899709, 1.411063, 6.079812], [3.736456, 2.518122, 6.364353], [3.173004, 6.517153, 6.368222], [2.859437, 0.026537, 16.668163], [8.419918, 5.675649, 16.66254], [5.632985, -0.015609, 16.67133], [5.643665, 2.848486, 16.362436], [5.632885, 5.719225, 16.659498], [4.24719, 1.458498, 18.58203], [7.058187, -1.404591, 18.580058], [4.207327, 7.111897, 18.582662], [7.019718, 4.253674, 18.57611], [4.220309, -1.38362, 18.66448], [5.632721, 2.86021, 0.021727], [5.60979, 5.67772, 0.019199], [2.803289, 0.055671, 0.014493], [8.452234, 5.66015, 0.01849], [5.652521, 0.036438, 0.019032], [7.018027, 4.257141, 2.058305], [4.210396, -1.378786, 1.945108], [4.242837, 1.463436, 2.028325], [7.056821, -1.393972, 2.03553], [4.196669, 7.11738, 2.032014], [8.412244, 5.71845, 3.930441], [5.625342, 0.010614, 3.938998], [-0.006443, 0.030085, 4.242888], [5.610708, 5.728203, 3.958982], [2.853805, 0.030232, 3.934456], [5.97397, 0.884786, 14.233332], [5.357102, 4.769925, 14.228069], [1.956565, 0.31154, 14.225283], [4.246698, -1.402375, 14.535159], [9.370393, 5.341732, 14.235495], [5.130476, 6.790081, 12.316124], [7.351422, 5.112491, 12.320934], [3.984045, 0.541117, 12.31786], [6.206794, -1.14079, 12.320321], [0.020213, -0.000907, 12.23319], [4.259949, -1.417309, 10.295615], [9.330949, 5.34658, 10.297103], [5.96829, 0.828253, 10.296158], [5.372232, 4.810488, 10.299796], [2.009799, 0.294847, 10.287153], [6.206857, -1.155282, 8.266119], [5.672193, 2.818235, 8.381792], [5.141823, 6.776263, 8.275698], [7.367467, 5.087759, 8.294208], [3.99744, 0.53737, 8.27386], [5.429305, 4.732339, 6.375259], [1.962483, 0.30846, 6.374943], [4.265125, -1.39592, 6.073175], [9.345595, 5.282072, 6.341424], [6.013638, 0.909063, 6.363454]]}}, {"cell": "Σ5(100) twist boundary with one Si", "site": "in place of one Al, 0.0 Å from site 5, 12 neighbours at 2.80–2.81 Å and the next at 3.97", "energy_from_the_grain_eV": -0.036, "k_mesh": [6, 6, 3], "energy_eV": -54134.261529630676, "stress_GPa": [[0.1008, -0.0, -0.0], [-0.0, 0.1008, -0.0], [-0.0, -0.0, 0.1227]], "total_site_moment_bohr_magnetons": 0.0, "start_made_by": "relaxation in the learned potential PET-OMat", "start_angstrom": {"symbols": ["Al", "Al", "Al", "Al", "Al", "Al", "Al", "Al", "Al", "Al", "Si", "Al", "Al", "Al", "Al", "Al", "Al", "Al", "Al", "Al", "Al", "Al", "Al", "Al", "Al", "Al", "Al", "Al", "Al", "Al", "Al", "Al", "Al", "Al", "Al", "Al", "Al", "Al", "Al", "Al", "Al", "Al", "Al", "Al", "Al", "Al", "Al", "Al", "Al", "Al", "Al", "Al", "Al", "Al", "Al", "Al", "Al", "Al", "Al", "Al", "Al", "Al", "Al", "Al", "Al", "Al", "Al", "Al", "Al", "Al", "Al", "Al", "Al", "Al", "Al", "Al", "Al", "Al", "Al", "Al", "Al", "Al", "Al", "Al", "Al", "Al", "Al", "Al", "Al", "Al", "Al", "Al", "Al", "Al", "Al", "Al", "Al", "Al", "Al", "Al"], "cell": [[8.470856, -2.823619, 0.0], [2.823619, 8.470856, 0.0], [0.0, 0.0, 20.58118]], "positions": [[8.516932, 2.84349, 16.668634], [2.783784, 2.835423, 16.668634], [2.823644, 5.617181, 16.671284], [8.473976, -2.807781, 16.38891], [8.477073, 0.061732, 16.671284], [9.915114, 4.271059, 18.589874], [4.247414, 4.225388, 18.583275], [7.053302, 1.453526, 18.583275], [1.385601, 1.407855, 18.589874], [9.885786, 1.427647, 18.665474], [8.473976, -2.807781, 0.015318], [8.456866, -0.003649, 0.015318], [8.48211, 2.865552, 0.015318], [2.818605, 2.813361, 0.015318], [2.84385, 5.682563, 0.015318], [1.385601, 1.407855, 2.021941], [9.885786, 1.427647, 1.946342], [9.915114, 4.271059, 2.021941], [4.247414, 4.225388, 2.028541], [7.053302, 1.453526, 2.028541], [2.783784, 2.835423, 3.943182], [2.823644, 5.617181, 3.940532], [5.650358, 2.839457, 4.242678], [8.477073, 0.061732, 3.940532], [8.516932, 2.84349, 3.943182], [3.13485, 6.546338, 14.241781], [8.165865, -0.867425, 14.241781], [7.590673, 3.147076, 14.235937], [9.885786, 1.427647, 14.538105], [3.710042, 2.531838, 14.235937], [7.934652, 1.155987, 12.32494], [1.685469, 2.299021, 12.325953], [9.615246, 3.379893, 12.325953], [3.366063, 4.522926, 12.32494], [5.650358, 2.839457, 12.238407], [9.885786, 1.427647, 10.305908], [3.661475, 2.541492, 10.305908], [3.124478, 6.499781, 10.305908], [8.176237, -0.820867, 10.305908], [7.63924, 3.137422, 10.305908], [3.366063, 4.522926, 8.286875], [8.473976, -2.807781, 8.369072], [7.934652, 1.155987, 8.286875], [1.685469, 2.299021, 8.285862], [9.615246, 3.379893, 8.285862], [8.165865, -0.867425, 6.370034], [7.590673, 3.147076, 6.375878], [9.885786, 1.427647, 6.07371], [3.710042, 2.531838, 6.375878], [3.13485, 6.546338, 6.370034], [2.872632, 0.012742, 16.671284], [8.428083, 5.666172, 16.671284], [5.65439, -0.027117, 16.668634], [5.650358, 2.839457, 16.369137], [5.646325, 5.706031, 16.668634], [4.264426, 1.436514, 18.583275], [7.08196, -1.425299, 18.589874], [4.218755, 7.104213, 18.589874], [7.036288, 4.2424, 18.583275], [4.238548, -1.395971, 18.665474], [5.650358, 2.839457, 0.015318], [5.624263, 5.67121, 0.015318], [2.807252, 0.032949, 0.015318], [8.493463, 5.645965, 0.015318], [5.676452, 0.007704, 0.015318], [7.036288, 4.2424, 2.028541], [4.238548, -1.395971, 1.946342], [4.264426, 1.436514, 2.028541], [7.08196, -1.425299, 2.021941], [4.218755, 7.104213, 2.021941], [8.428083, 5.666172, 3.940532], [5.65439, -0.027117, 3.943182], [0.00312, 0.015838, 4.222905], [5.646325, 5.706031, 3.943182], [2.872632, 0.012742, 3.940532], [5.957977, 0.899142, 14.235937], [5.342738, 4.779772, 14.235937], [1.943476, 0.323949, 14.241781], [4.238548, -1.395971, 14.538105], [9.357238, 5.354965, 14.241781], [5.10992, 6.804345, 12.325953], [7.333827, 5.123751, 12.32494], [3.966888, 0.555164, 12.32494], [6.190794, -1.125431, 12.325953], [0.00312, 0.015838, 12.242743], [4.238548, -1.395971, 10.305908], [9.31068, 5.365335, 10.305908], [5.948324, 0.850573, 10.305908], [5.352392, 4.828341, 10.305908], [1.990035, 0.313579, 10.305908], [6.190794, -1.125431, 8.285862], [5.650358, 2.839457, 8.373409], [5.10992, 6.804345, 8.285862], [7.333827, 5.123751, 8.286875], [3.966888, 0.555164, 8.286875], [5.342738, 4.779772, 6.375878], [1.943476, 0.323949, 6.370034], [4.238548, -1.395971, 6.07371], [9.357238, 5.354965, 6.370034], [5.957977, 0.899142, 6.375878]]}, "relaxed_by_dft_angstrom": {"symbols": ["Al", "Al", "Al", "Al", "Al", "Al", "Al", "Al", "Al", "Al", "Si", "Al", "Al", "Al", "Al", "Al", "Al", "Al", "Al", "Al", "Al", "Al", "Al", "Al", "Al", "Al", "Al", "Al", "Al", "Al", "Al", "Al", "Al", "Al", "Al", "Al", "Al", "Al", "Al", "Al", "Al", "Al", "Al", "Al", "Al", "Al", "Al", "Al", "Al", "Al", "Al", "Al", "Al", "Al", "Al", "Al", "Al", "Al", "Al", "Al", "Al", "Al", "Al", "Al", "Al", "Al", "Al", "Al", "Al", "Al", "Al", "Al", "Al", "Al", "Al", "Al", "Al", "Al", "Al", "Al", "Al", "Al", "Al", "Al", "Al", "Al", "Al", "Al", "Al", "Al", "Al", "Al", "Al", "Al", "Al", "Al", "Al", "Al", "Al", "Al"], "cell": [[8.470856, -2.823619, 0.0], [2.823619, 8.470856, 0.0], [0.0, 0.0, 20.58118]], "positions": [[8.516932, 2.84349, 16.668634], [2.783784, 2.835424, 16.668634], [2.823643, 5.617182, 16.671284], [8.473976, -2.807781, 16.38891], [8.477072, 0.061732, 16.671284], [9.915114, 4.271059, 18.589874], [4.247414, 4.225388, 18.583275], [7.053301, 1.453526, 18.583275], [1.385601, 1.407855, 18.589874], [9.885786, 1.427647, 18.665474], [8.473976, -2.807781, 0.015318], [8.456866, -0.003649, 0.015318], [8.48211, 2.865552, 0.015318], [2.818605, 2.813362, 0.015318], [2.84385, 5.682563, 0.015318], [1.385601, 1.407855, 2.021941], [9.885786, 1.427647, 1.946342], [9.915114, 4.271059, 2.021941], [4.247414, 4.225388, 2.028541], [7.053301, 1.453526, 2.028541], [2.783784, 2.835424, 3.943182], [2.823643, 5.617182, 3.940532], [5.650358, 2.839457, 4.242678], [8.477072, 0.061732, 3.940532], [8.516932, 2.84349, 3.943182], [3.13485, 6.546338, 14.241781], [8.165865, -0.867424, 14.241781], [7.590673, 3.147076, 14.235937], [9.885786, 1.427647, 14.538105], [3.710042, 2.531838, 14.235937], [7.934652, 1.155987, 12.32494], [1.685469, 2.29902, 12.325953], [9.615246, 3.379893, 12.325953], [3.366064, 4.522926, 12.32494], [5.650358, 2.839457, 12.238407], [9.885786, 1.427647, 10.305908], [3.661474, 2.541491, 10.305908], [3.124479, 6.49978, 10.305908], [8.176236, -0.820866, 10.305908], [7.639241, 3.137422, 10.305908], [3.366064, 4.522926, 8.286875], [8.473976, -2.807781, 8.369072], [7.934652, 1.155987, 8.286875], [1.685469, 2.29902, 8.285862], [9.615246, 3.379893, 8.285862], [8.165865, -0.867424, 6.370034], [7.590673, 3.147076, 6.375878], [9.885786, 1.427647, 6.07371], [3.710042, 2.531838, 6.375878], [3.13485, 6.546338, 6.370034], [2.872633, 0.012742, 16.671284], [8.428083, 5.666172, 16.671284], [5.654391, -0.027117, 16.668634], [5.650358, 2.839457, 16.369137], [5.646325, 5.706031, 16.668634], [4.264427, 1.436513, 18.583275], [7.08196, -1.425299, 18.589874], [4.218755, 7.104213, 18.589874], [7.036289, 4.2424, 18.583275], [4.238548, -1.395971, 18.665474], [5.650358, 2.839457, 0.015318], [5.624263, 5.67121, 0.015318], [2.807252, 0.032949, 0.015318], [8.493463, 5.645965, 0.015318], [5.676453, 0.007704, 0.015318], [7.036289, 4.2424, 2.028541], [4.238548, -1.395971, 1.946342], [4.264427, 1.436513, 2.028541], [7.08196, -1.425299, 2.021941], [4.218755, 7.104213, 2.021941], [8.428083, 5.666172, 3.940532], [5.654391, -0.027117, 3.943182], [0.00312, 0.015838, 4.222905], [5.646325, 5.706031, 3.943182], [2.872633, 0.012742, 3.940532], [5.957977, 0.899142, 14.235937], [5.342738, 4.779772, 14.235937], [1.943476, 0.323949, 14.241781], [4.238548, -1.395971, 14.538105], [9.357239, 5.354965, 14.241781], [5.109921, 6.804345, 12.325953], [7.333827, 5.123751, 12.32494], [3.966888, 0.555163, 12.32494], [6.190794, -1.125431, 12.325953], [0.00312, 0.015838, 12.242743], [4.238548, -1.395971, 10.305908], [9.310681, 5.365336, 10.305908], [5.948323, 0.850574, 10.305908], [5.352392, 4.82834, 10.305908], [1.990034, 0.313578, 10.305908], [6.190794, -1.125431, 8.285862], [5.650358, 2.839457, 8.373409], [5.109921, 6.804345, 8.285862], [7.333827, 5.123751, 8.286875], [3.966888, 0.555163, 8.286875], [5.342738, 4.779772, 6.375878], [1.943476, 0.323949, 6.370034], [4.238548, -1.395971, 6.07371], [9.357239, 5.354965, 6.370034], [5.957977, 0.899142, 6.375878]]}}, {"cell": "Σ5(100) twist boundary with one Si", "site": "in place of one Al, 0.0 Å from site 3, with like sites only 2.79 Å apart, 12 neighbours at 2.72–2.98 Å and the next at 3.94", "energy_from_the_grain_eV": 0.009, "k_mesh": [6, 6, 3], "energy_eV": -54134.2165227281, "stress_GPa": [[0.0269, -0.0133, 0.0132], [-0.0133, 0.0715, 0.0161], [0.0132, 0.0161, 0.1642]], "total_site_moment_bohr_magnetons": 0.0, "start_made_by": "relaxation in the learned potential PET-OMat", "start_angstrom": {"symbols": ["Al", "Al", "Al", "Al", "Al", "Al", "Al", "Al", "Al", "Al", "Al", "Al", "Al", "Al", "Al", "Al", "Al", "Al", "Al", "Al", "Al", "Al", "Al", "Al", "Al", "Al", "Al", "Al", "Al", "Al", "Al", "Al", "Al", "Al", "Al", "Al", "Al", "Al", "Al", "Al", "Al", "Al", "Si", "Al", "Al", "Al", "Al", "Al", "Al", "Al", "Al", "Al", "Al", "Al", "Al", "Al", "Al", "Al", "Al", "Al", "Al", "Al", "Al", "Al", "Al", "Al", "Al", "Al", "Al", "Al", "Al", "Al", "Al", "Al", "Al", "Al", "Al", "Al", "Al", "Al", "Al", "Al", "Al", "Al", "Al", "Al", "Al", "Al", "Al", "Al", "Al", "Al", "Al", "Al", "Al", "Al", "Al", "Al", "Al", "Al"], "cell": [[8.470856, -2.823619, 0.0], [2.823619, 8.470856, 0.0], [0.0, 0.0, 20.58118]], "positions": [[8.526948, 2.842141, 16.661465], [2.792115, 2.842611, 16.670373], [2.836802, 5.619472, 16.664533], [8.476041, -2.806662, 16.360851], [8.486956, 0.059075, 16.667366], [9.921869, 4.266217, 18.577321], [4.26312, 4.228152, 18.580133], [7.060531, 1.454265, 18.576508], [1.401092, 1.415434, 18.579737], [9.896286, 1.430951, 18.664054], [8.486759, -2.806556, 0.017408], [8.468975, 0.018109, 0.019878], [8.487426, 2.859733, 0.01791], [2.839188, 2.820702, 0.016477], [2.860399, 5.665118, 0.016251], [1.405984, 1.413081, 2.038111], [9.900062, 1.431299, 1.952628], [9.927427, 4.266178, 2.035916], [4.266891, 4.227337, 2.031394], [7.064049, 1.454653, 2.044949], [2.800259, 2.841573, 3.942004], [2.847391, 5.621157, 3.950851], [5.659967, 2.82835, 4.257743], [8.492706, 0.061089, 3.954354], [8.535049, 2.845975, 3.957519], [3.122812, 6.549221, 14.232514], [8.152983, -0.858588, 14.232497], [7.585278, 3.139542, 14.229114], [9.882967, 1.424785, 14.532689], [3.699935, 2.531388, 14.233409], [7.915416, 1.154998, 12.295144], [1.671829, 2.301806, 12.321181], [9.602585, 3.378551, 12.318851], [3.350336, 4.526303, 12.322039], [5.633384, 2.839961, 12.236271], [9.85991, 1.427951, 10.292782], [3.64357, 2.543778, 10.307254], [3.108284, 6.506974, 10.297542], [8.159344, -0.809505, 10.288683], [7.618472, 3.12416, 10.295474], [3.344808, 4.52466, 8.284883], [8.458845, -2.787793, 8.368227], [7.917699, 1.168362, 8.264232], [1.646863, 2.332136, 8.283681], [9.584295, 3.350519, 8.286801], [8.149698, -0.836623, 6.391826], [7.584376, 3.111668, 6.390827], [9.902026, 1.426285, 6.068598], [3.700655, 2.522909, 6.380004], [3.121116, 6.558975, 6.385165], [2.880227, 0.018096, 16.662493], [8.438908, 5.666775, 16.66935], [5.661316, -0.026661, 16.660562], [5.655481, 2.836653, 16.358348], [5.663004, 5.705999, 16.668202], [4.275575, 1.441881, 18.576946], [7.086006, -1.417192, 18.579596], [4.236078, 7.101695, 18.576729], [7.049017, 4.238881, 18.58011], [4.251079, -1.391667, 18.662614], [5.663888, 2.838414, 0.017676], [5.645271, 5.665732, 0.015807], [2.840001, 0.03669, 0.015143], [8.486757, 5.645735, 0.017283], [5.684658, 0.018303, 0.018009], [7.053658, 4.238206, 2.034217], [4.252849, -1.391442, 1.951954], [4.277752, 1.438894, 2.037558], [7.089956, -1.415338, 2.037786], [4.24358, 7.101324, 2.037275], [8.445904, 5.667676, 3.944799], [5.664202, -0.028185, 3.95954], [0.011663, 0.016616, 4.248436], [5.668929, 5.699743, 3.945936], [2.886621, 0.014236, 3.960355], [5.948402, 0.897813, 14.223997], [5.330998, 4.782116, 14.237508], [1.935101, 0.325826, 14.234903], [4.234677, -1.398256, 14.533427], [9.347237, 5.355435, 14.232499], [5.095795, 6.805985, 12.322038], [7.317798, 5.116868, 12.322141], [3.956328, 0.553975, 12.318575], [6.17649, -1.129821, 12.316774], [-0.007731, 0.022114, 12.235723], [4.22126, -1.408074, 10.305975], [9.295473, 5.356792, 10.305389], [5.944135, 0.849221, 10.285365], [5.328369, 4.826829, 10.305912], [1.979906, 0.317598, 10.298631], [6.170756, -1.138968, 8.296096], [5.634658, 2.835694, 8.373239], [5.102378, 6.802574, 8.287262], [7.318726, 5.09442, 8.289955], [3.963481, 0.556494, 8.29738], [5.324717, 4.774909, 6.374353], [1.939593, 0.331499, 6.386955], [4.233372, -1.416749, 6.081319], [9.345722, 5.348278, 6.379833], [5.958426, 0.88503, 6.407473]]}, "relaxed_by_dft_angstrom": {"symbols": ["Al", "Al", "Al", "Al", "Al", "Al", "Al", "Al", "Al", "Al", "Al", "Al", "Al", "Al", "Al", "Al", "Al", "Al", "Al", "Al", "Al", "Al", "Al", "Al", "Al", "Al", "Al", "Al", "Al", "Al", "Al", "Al", "Al", "Al", "Al", "Al", "Al", "Al", "Al", "Al", "Al", "Al", "Si", "Al", "Al", "Al", "Al", "Al", "Al", "Al", "Al", "Al", "Al", "Al", "Al", "Al", "Al", "Al", "Al", "Al", "Al", "Al", "Al", "Al", "Al", "Al", "Al", "Al", "Al", "Al", "Al", "Al", "Al", "Al", "Al", "Al", "Al", "Al", "Al", "Al", "Al", "Al", "Al", "Al", "Al", "Al", "Al", "Al", "Al", "Al", "Al", "Al", "Al", "Al", "Al", "Al", "Al", "Al", "Al", "Al"], "cell": [[8.470856, -2.823619, 0.0], [2.823619, 8.470856, 0.0], [0.0, 0.0, 20.58118]], "positions": [[8.526036, 2.842293, 16.662367], [2.792991, 2.842034, 16.667268], [2.836358, 5.619348, 16.664432], [8.479201, -2.807297, 16.362321], [8.485594, 0.059382, 16.666141], [9.92075, 4.265956, 18.578216], [4.263154, 4.227065, 18.579197], [7.059824, 1.453184, 18.576564], [1.400179, 1.415697, 18.578805], [9.896082, 1.430325, 18.663173], [8.4847, -2.805631, 0.017094], [8.465272, 0.018574, 0.018746], [8.485391, 2.860878, 0.017841], [2.837677, 2.820423, 0.017647], [2.857901, 5.664583, 0.017335], [1.399226, 1.416343, 2.037256], [9.896228, 1.431486, 1.95431], [9.921915, 4.267308, 2.037432], [4.264605, 4.227171, 2.035462], [7.061385, 1.454247, 2.044491], [2.796199, 2.842232, 3.942133], [2.842855, 5.623596, 3.948909], [5.665028, 2.834126, 4.257712], [8.487003, 0.062348, 3.955323], [8.532026, 2.847247, 3.959608], [3.124993, 6.545613, 14.229277], [8.15265, -0.866296, 14.234013], [7.581673, 3.144516, 14.231578], [9.881385, 1.426208, 14.536036], [3.700429, 2.529343, 14.229163], [7.923001, 1.154146, 12.315814], [1.673086, 2.298061, 12.321893], [9.603893, 3.375237, 12.321299], [3.35009, 4.520638, 12.317978], [5.638907, 2.838339, 12.231103], [9.865098, 1.423189, 10.299948], [3.647185, 2.539587, 10.300856], [3.109563, 6.498731, 10.301168], [8.160165, -0.812652, 10.294692], [7.627881, 3.128623, 10.296278], [3.355886, 4.519285, 8.286553], [8.458961, -2.804406, 8.3717], [7.92212, 1.164937, 8.275964], [1.654332, 2.32554, 8.282197], [9.593649, 3.351024, 8.28637], [8.145176, -0.849047, 6.389584], [7.590556, 3.122495, 6.39412], [9.898322, 1.421665, 6.062775], [3.706052, 2.523006, 6.37884], [3.12376, 6.55022, 6.384071], [2.878409, 0.018419, 16.662023], [8.439025, 5.665338, 16.666843], [5.660577, -0.028031, 16.662162], [5.656287, 2.839026, 16.361176], [5.660311, 5.706818, 16.665419], [4.274171, 1.441871, 18.577501], [7.085846, -1.419451, 18.579411], [4.235644, 7.101377, 18.5777], [7.047991, 4.238036, 18.578498], [4.249088, -1.393406, 18.663304], [5.662863, 2.839739, 0.017385], [5.642232, 5.664585, 0.018024], [2.838083, 0.038422, 0.017192], [8.485092, 5.645071, 0.018297], [5.682965, 0.018169, 0.01843], [7.048895, 4.237758, 2.038166], [4.250381, -1.391211, 1.952878], [4.276229, 1.441418, 2.037837], [7.086377, -1.416491, 2.039104], [4.23674, 7.104337, 2.037195], [8.440092, 5.667538, 3.948969], [5.660572, -0.026117, 3.959593], [0.007752, 0.022357, 4.256391], [5.663808, 5.706305, 3.946398], [2.878804, 0.018811, 3.95301], [5.946675, 0.897616, 14.226344], [5.331088, 4.780299, 14.232499], [1.935684, 0.323628, 14.231886], [4.233212, -1.39707, 14.5349], [9.348086, 5.351925, 14.229627], [5.099899, 6.804635, 12.319642], [7.321082, 5.11756, 12.318676], [3.960766, 0.553757, 12.314647], [6.17734, -1.128401, 12.318326], [-0.008745, 0.02017, 12.23279], [4.226972, -1.401363, 10.304604], [9.296962, 5.357499, 10.303085], [5.947589, 0.849581, 10.289003], [5.336674, 4.826165, 10.303041], [1.980292, 0.317378, 10.299989], [6.177198, -1.131736, 8.291259], [5.641833, 2.834465, 8.373789], [5.10153, 6.804646, 8.284603], [7.321691, 5.115635, 8.285162], [3.955809, 0.555667, 8.288418], [5.331762, 4.772792, 6.373609], [1.932253, 0.337859, 6.38005], [4.231022, -1.399855, 6.075615], [9.345363, 5.344152, 6.384423], [5.963561, 0.89193, 6.402923]]}}], "run_times": ["r²SCAN equation of state in the DFT code (1 atoms): 5 s on 16 vCPUs (AMD EPYC).", "vibrations with the learned potential PET-OMat (108 atoms): 67 s on 16 vCPUs (Intel Xeon).", "search for sites, and vibrations, with the learned potential PET-OMat, 4 runs (88 to 108 atoms): 108 to 285 s each on 16 vCPUs (AMD EPYC, Intel Xeon).", "r²SCAN relaxation, 15 runs (88 to 108 atoms): 35 to 531 s each on 16 vCPUs (AMD EPYC, Intel Xeon).", "search for the boundary's structure with the learned potential PET-OMat, 3 runs (88 to 100 atoms): 37 to 52 s each on 16 vCPUs (Intel Xeon)."]}